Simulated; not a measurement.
{"series": "the Ga vacancy in a stack of Al₀.₂₅Ga₀.₇₅N on GaN(0001), by its depth at interface 2, the N face, (000-1), of GaN against Al₀.₂₅Ga₀.₇₅N", "what_changes": "its depth, and with it the local bonds and strain, and the potential of any built-in field, which in a glass is an accident of this small cell", "about": "These values are gathered from the members' own records, and the series may have further members that aren't given here. A pair of members is compared in the methods that have both. The methods disagree on it if two put it in opposite orders, each by more than any stated margin, and it's otherwise too close to tell if one is within that margin. Signs are counted likewise. A percentage is null where the mean size is within the margin. Agreement between methods doesn't show that they're right.", "quantities": [{"quantity": "the level +4/+3, in eV over the valence edge of GaN", "methods_and_checks": ["Plane-wave PAW DFT, with waves that fade out about a cutoff of 510 eV and end at 561, the one k-point (¼, ¼, ¼) and 0.01 eV of Gaussian smearing. The meta-GGA r²SCAN and the screened hybrid HSE06 each relaxed all the atoms, at a fixed lattice. Each cell is a periodic stack of 200 to 350 atoms or so, and a charge's images are corrected for in a model of layered dielectrics. Each charge has the lowest form that a search found near that site with the charge kept at the defect. Where a level lies outside the stack's gap, one of its charges is only metastable, and may lie several eV over a form that gives its carrier to the bands. A layer's band edges are calculated apart, in the same functional on a k-mesh, and lined up by the potential at its inner atoms. They are the bulk material's, and lack a thin layer's confinement, though a monolayer's are those of the lone sheet. A crystal's have r²SCAN's shift from spin–orbit coupling, which nothing else has, and a glass's lie in the tails of its bands. Against 10 measured levels of dangling bonds at Si and SiC under SiO₂, HSE06 was 0.58 eV off on average (28% of the gap). That failed our check, as it did no better between like cases than predicting no change. On Si its +1/0 levels were on average 0.31 eV too low (28%), and its 0/−1 levels 0.13 eV too high (12%). On SiC those of a C adatom over a second-layer C, which may not be the measured centre, were 2.01 eV too high (62%). Against 46 measured levels of main-group defects in bulk crystals, placed in the middle of such stacks' channels, HSE06 gave a value for 43, and was 0.13 eV off on average (7% of the gap). That missed our marks, but beat predicting no change between like cases. Against 24 measured levels of transition metals placed likewise, HSE06 was 0.18 eV off on average (13% of the gap). That passed our check. Against 7 measured valence offsets of heterojunctions, HSE06 was 0.12 eV off on average (23% of their size). That missed our marks, but beat predicting no change between like cases. HSE06's isotropic hyperfine couplings were a median of 22% from 9 measured ones. That missed our marks, but beat predicting no change between like cases."], "members": [{"member": "6.1 Å into the Al₀.₂₅Ga₀.₇₅N from interface 2, the N face, (000-1), of GaN against Al₀.₂₅Ga₀.₇₅N (at Ga245, which was bonded to four N)", "note": "In HSE06's charge +4, +3 and +2 a neighbouring N has moved into the vacant site and left its own, which makes another defect. So a level between such a charge and another joins two different defects. In HSE06 these atoms have left their sites in the clean stack, by up to 3.4 Å: in charge +4, +3 and +2, N225. The energies and levels of such a charge include that rearrangement. A cell of twice the area moves HSE06's energy of charge +4 by +0.16 eV and +3 by +0.16 eV, so the values aren't converged to better than that.", "HSE06": -0.02, "HISS": 0.41, "TASK": -0.58, "r²SCAN": -0.53}, {"member": "3.5 Å into the Al₀.₂₅Ga₀.₇₅N from interface 2, the N face, (000-1), of GaN against Al₀.₂₅Ga₀.₇₅N (at Ga281, which was bonded to four N)", "note": "In HSE06's charge +4, +3 and +2 a neighbouring N has moved into the vacant site and left its own, which makes another defect. So a level between such a charge and another joins two different defects. In HSE06 these atoms have left their sites in the clean stack, by up to 3.0 Å: in charge +4, +3 and +2, N257. The energies and levels of such a charge include that rearrangement. ", "HSE06": 0.0, "HISS": 0.43, "TASK": -0.55, "r²SCAN": -0.5}, {"member": "1.0 Å into the Al₀.₂₅Ga₀.₇₅N from interface 2, the N face, (000-1), of GaN against Al₀.₂₅Ga₀.₇₅N (at Ga309, which was bonded to four N)", "note": "In HSE06's charge +4, +3 and +2 a neighbouring N has moved into the vacant site and left its own, which makes another defect. So a level between such a charge and another joins two different defects. A cell of twice the area moves HSE06's energy of charge +3 by +0.15 eV, so the values aren't converged to better than that.", "HSE06": 0.02, "HISS": 0.45, "TASK": -0.52, "r²SCAN": -0.48}, {"member": "1.6 Å into the GaN from interface 2, the N face, (000-1), of GaN against Al₀.₂₅Ga₀.₇₅N (at Ga21, which was bonded to four N)", "note": "In HSE06's charge +4, +3 and +2 a neighbouring N has moved into the vacant site and left its own, which makes another defect. So a level between such a charge and another joins two different defects. In charge +2 the atoms ended in different forms in HSE06 and r²SCAN, so part of their difference is one of structure. ", "HSE06": 0.05, "HISS": 0.47, "TASK": -0.51, "r²SCAN": -0.46}, {"member": "4.2 Å into the GaN from interface 2, the N face, (000-1), of GaN against Al₀.₂₅Ga₀.₇₅N (at Ga57, which was bonded to four N)", "note": "In HSE06's charge +4, +3 and +2 a neighbouring N has moved into the vacant site and left its own, which makes another defect. So a level between such a charge and another joins two different defects. In HSE06 these atoms have left their sites in the clean stack, by up to 2.8 Å: in charge +3, N46. The energies and levels of such a charge include that rearrangement. In charge +4 the atoms ended in different forms in HSE06 and r²SCAN, so part of their difference is one of structure. ", "HSE06": 0.16, "HISS": 0.36, "TASK": -0.61, "r²SCAN": -0.41}, {"member": "6.2 Å into the GaN from interface 1, the Ga face, (0001), of GaN under Al₀.₂₅Ga₀.₇₅N (at Ga85, which was bonded to four N)", "note": "In HSE06's charge +4, +3 and +2 a neighbouring N has moved into the vacant site and left its own, which makes another defect. So a level between such a charge and another joins two different defects. In charge +3 the atoms ended in different forms in HSE06 and r²SCAN, so part of their difference is one of structure. ", "HSE06": 0.09, "HISS": 0.69, "TASK": -0.24, "r²SCAN": -0.4}], "agreement": {"margin": 0.05, "HISS against HSE06": {"on_each_member's_sign": {"agree": 2, "disagree": 0, "too_close_to_tell": 4}, "on_each_pair's_order": {"agree": 4, "disagree": 4, "too_close_to_tell": 7}, "mean_difference": 0.418, "mean_absolute_difference_as_percent_of_the_mean_size": 738.2, "mean_absolute_difference_in_changes_between_members_as_percent_of_their_mean_size": 169.2}, "TASK against HSE06": {"on_each_member's_sign": {"agree": 0, "disagree": 2, "too_close_to_tell": 4}, "on_each_pair's_order": {"agree": 4, "disagree": 4, "too_close_to_tell": 7}, "mean_difference": -0.552, "mean_absolute_difference_as_percent_of_the_mean_size": 973.5, "mean_absolute_difference_in_changes_between_members_as_percent_of_their_mean_size": 189.2}, "r²SCAN against HSE06": {"on_each_member's_sign": {"agree": 0, "disagree": 2, "too_close_to_tell": 4}, "on_each_pair's_order": {"agree": 7, "disagree": 0, "too_close_to_tell": 8}, "mean_difference": -0.513, "mean_absolute_difference_as_percent_of_the_mean_size": 905.9, "mean_absolute_difference_in_changes_between_members_as_percent_of_their_mean_size": 36.7}}}, {"quantity": "the level +3/+2, in eV over the valence edge of GaN", "methods_and_checks": ["Plane-wave PAW DFT, with waves that fade out about a cutoff of 510 eV and end at 561, the one k-point (¼, ¼, ¼) and 0.01 eV of Gaussian smearing. The meta-GGA r²SCAN and the screened hybrid HSE06 each relaxed all the atoms, at a fixed lattice. Each cell is a periodic stack of 200 to 350 atoms or so, and a charge's images are corrected for in a model of layered dielectrics. Each charge has the lowest form that a search found near that site with the charge kept at the defect. Where a level lies outside the stack's gap, one of its charges is only metastable, and may lie several eV over a form that gives its carrier to the bands. A layer's band edges are calculated apart, in the same functional on a k-mesh, and lined up by the potential at its inner atoms. They are the bulk material's, and lack a thin layer's confinement, though a monolayer's are those of the lone sheet. A crystal's have r²SCAN's shift from spin–orbit coupling, which nothing else has, and a glass's lie in the tails of its bands. Against 10 measured levels of dangling bonds at Si and SiC under SiO₂, HSE06 was 0.58 eV off on average (28% of the gap). That failed our check, as it did no better between like cases than predicting no change. On Si its +1/0 levels were on average 0.31 eV too low (28%), and its 0/−1 levels 0.13 eV too high (12%). On SiC those of a C adatom over a second-layer C, which may not be the measured centre, were 2.01 eV too high (62%). Against 46 measured levels of main-group defects in bulk crystals, placed in the middle of such stacks' channels, HSE06 gave a value for 43, and was 0.13 eV off on average (7% of the gap). That missed our marks, but beat predicting no change between like cases. Against 24 measured levels of transition metals placed likewise, HSE06 was 0.18 eV off on average (13% of the gap). That passed our check. Against 7 measured valence offsets of heterojunctions, HSE06 was 0.12 eV off on average (23% of their size). That missed our marks, but beat predicting no change between like cases. HSE06's isotropic hyperfine couplings were a median of 22% from 9 measured ones. That missed our marks, but beat predicting no change between like cases."], "members": [{"member": "6.1 Å into the Al₀.₂₅Ga₀.₇₅N from interface 2, the N face, (000-1), of GaN against Al₀.₂₅Ga₀.₇₅N (at Ga245, which was bonded to four N)", "note": "In HSE06 these two charges are never the lowest together. In HSE06's charge +4, +3 and +2 a neighbouring N has moved into the vacant site and left its own, which makes another defect. So a level between such a charge and another joins two different defects. In HSE06 these atoms have left their sites in the clean stack, by up to 3.4 Å: in charge +4, +3 and +2, N225. The energies and levels of such a charge include that rearrangement. A cell of twice the area moves HSE06's energy of charge +4 by +0.16 eV and +3 by +0.16 eV, so the values aren't converged to better than that.", "HSE06": 0.96, "HISS": 1.29, "TASK": 0.42, "r²SCAN": 0.36}, {"member": "3.5 Å into the Al₀.₂₅Ga₀.₇₅N from interface 2, the N face, (000-1), of GaN against Al₀.₂₅Ga₀.₇₅N (at Ga281, which was bonded to four N)", "note": "In HSE06 these two charges are never the lowest together. In HSE06's charge +4, +3 and +2 a neighbouring N has moved into the vacant site and left its own, which makes another defect. So a level between such a charge and another joins two different defects. In HSE06 these atoms have left their sites in the clean stack, by up to 3.0 Å: in charge +4, +3 and +2, N257. The energies and levels of such a charge include that rearrangement. ", "HSE06": 0.95, "HISS": 1.27, "TASK": 0.43, "r²SCAN": 0.35}, {"member": "1.0 Å into the Al₀.₂₅Ga₀.₇₅N from interface 2, the N face, (000-1), of GaN against Al₀.₂₅Ga₀.₇₅N (at Ga309, which was bonded to four N)", "note": "In HSE06 these two charges are never the lowest together. In HSE06's charge +4, +3 and +2 a neighbouring N has moved into the vacant site and left its own, which makes another defect. So a level between such a charge and another joins two different defects. A cell of twice the area moves HSE06's energy of charge +3 by +0.15 eV, so the values aren't converged to better than that.", "HSE06": 1.01, "HISS": 1.33, "TASK": 0.5, "r²SCAN": 0.41}, {"member": "1.6 Å into the GaN from interface 2, the N face, (000-1), of GaN against Al₀.₂₅Ga₀.₇₅N (at Ga21, which was bonded to four N)", "note": "In HSE06 these two charges are never the lowest together. In HSE06's charge +4, +3 and +2 a neighbouring N has moved into the vacant site and left its own, which makes another defect. So a level between such a charge and another joins two different defects. In charge +2 the atoms ended in different forms in HSE06 and r²SCAN, so part of their difference is one of structure. ", "HSE06": 1.0, "HISS": 1.63, "TASK": 0.74, "r²SCAN": 0.43}, {"member": "4.2 Å into the GaN from interface 2, the N face, (000-1), of GaN against Al₀.₂₅Ga₀.₇₅N (at Ga57, which was bonded to four N)", "note": "In HSE06 these two charges are never the lowest together. In HSE06's charge +4, +3 and +2 a neighbouring N has moved into the vacant site and left its own, which makes another defect. So a level between such a charge and another joins two different defects. In HSE06 these atoms have left their sites in the clean stack, by up to 2.8 Å: in charge +3, N46. The energies and levels of such a charge include that rearrangement. In charge +4 the atoms ended in different forms in HSE06 and r²SCAN, so part of their difference is one of structure. ", "HSE06": 0.9, "HISS": 1.54, "TASK": 0.62, "r²SCAN": 0.35}, {"member": "6.2 Å into the GaN from interface 1, the Ga face, (0001), of GaN under Al₀.₂₅Ga₀.₇₅N (at Ga85, which was bonded to four N)", "note": "In HSE06 these two charges are never the lowest together. In HSE06's charge +4, +3 and +2 a neighbouring N has moved into the vacant site and left its own, which makes another defect. So a level between such a charge and another joins two different defects. In charge +3 the atoms ended in different forms in HSE06 and r²SCAN, so part of their difference is one of structure. ", "HSE06": 0.89, "HISS": 1.36, "TASK": 0.42, "r²SCAN": 0.33}], "agreement": {"margin": 0.05, "HISS against HSE06": {"on_each_member's_sign": {"agree": 6, "disagree": 0}, "on_each_pair's_order": {"agree": 3, "disagree": 4, "too_close_to_tell": 8}, "mean_difference": 0.452, "mean_absolute_difference_as_percent_of_the_mean_size": 47.5, "mean_absolute_difference_in_changes_between_members_as_percent_of_their_mean_size": 293.4}, "TASK against HSE06": {"on_each_member's_sign": {"agree": 6, "disagree": 0}, "on_each_pair's_order": {"agree": 4, "disagree": 2, "too_close_to_tell": 9}, "mean_difference": -0.43, "mean_absolute_difference_as_percent_of_the_mean_size": 45.2, "mean_absolute_difference_in_changes_between_members_as_percent_of_their_mean_size": 237.4}, "r²SCAN against HSE06": {"on_each_member's_sign": {"agree": 6, "disagree": 0}, "on_each_pair's_order": {"agree": 5, "disagree": 0, "too_close_to_tell": 10}, "mean_difference": -0.58, "mean_absolute_difference_as_percent_of_the_mean_size": 60.9, "mean_absolute_difference_in_changes_between_members_as_percent_of_their_mean_size": 44.0}}}, {"quantity": "the level +3/0, in eV over the valence edge of GaN", "methods_and_checks": ["Plane-wave PAW DFT, with waves that fade out about a cutoff of 510 eV and end at 561, the one k-point (¼, ¼, ¼) and 0.01 eV of Gaussian smearing. The meta-GGA r²SCAN and the screened hybrid HSE06 each relaxed all the atoms, at a fixed lattice. Each cell is a periodic stack of 200 to 350 atoms or so, and a charge's images are corrected for in a model of layered dielectrics. Each charge has the lowest form that a search found near that site with the charge kept at the defect. Where a level lies outside the stack's gap, one of its charges is only metastable, and may lie several eV over a form that gives its carrier to the bands. A layer's band edges are calculated apart, in the same functional on a k-mesh, and lined up by the potential at its inner atoms. They are the bulk material's, and lack a thin layer's confinement, though a monolayer's are those of the lone sheet. A crystal's have r²SCAN's shift from spin–orbit coupling, which nothing else has, and a glass's lie in the tails of its bands. Against 10 measured levels of dangling bonds at Si and SiC under SiO₂, HSE06 was 0.58 eV off on average (28% of the gap). That failed our check, as it did no better between like cases than predicting no change. On Si its +1/0 levels were on average 0.31 eV too low (28%), and its 0/−1 levels 0.13 eV too high (12%). On SiC those of a C adatom over a second-layer C, which may not be the measured centre, were 2.01 eV too high (62%). Against 46 measured levels of main-group defects in bulk crystals, placed in the middle of such stacks' channels, HSE06 gave a value for 43, and was 0.13 eV off on average (7% of the gap). That missed our marks, but beat predicting no change between like cases. Against 24 measured levels of transition metals placed likewise, HSE06 was 0.18 eV off on average (13% of the gap). That passed our check. Against 7 measured valence offsets of heterojunctions, HSE06 was 0.12 eV off on average (23% of their size). That missed our marks, but beat predicting no change between like cases. HSE06's isotropic hyperfine couplings were a median of 22% from 9 measured ones. That missed our marks, but beat predicting no change between like cases."], "members": [{"member": "6.1 Å into the Al₀.₂₅Ga₀.₇₅N from interface 2, the N face, (000-1), of GaN against Al₀.₂₅Ga₀.₇₅N (at Ga245, which was bonded to four N)", "note": "In HSE06's charge +4, +3 and +2 a neighbouring N has moved into the vacant site and left its own, which makes another defect. So a level between such a charge and another joins two different defects. In HSE06 these atoms have left their sites in the clean stack, by up to 3.4 Å: in charge +4, +3 and +2, N225. The energies and levels of such a charge include that rearrangement. A cell of twice the area moves HSE06's energy of charge +4 by +0.16 eV and +3 by +0.16 eV, so the values aren't converged to better than that.", "HSE06": 0.71, "HISS": 0.96, "TASK": -0.02, "r²SCAN": -0.04}, {"member": "3.5 Å into the Al₀.₂₅Ga₀.₇₅N from interface 2, the N face, (000-1), of GaN against Al₀.₂₅Ga₀.₇₅N (at Ga281, which was bonded to four N)", "note": "In HSE06's charge +4, +3 and +2 a neighbouring N has moved into the vacant site and left its own, which makes another defect. So a level between such a charge and another joins two different defects. In HSE06 these atoms have left their sites in the clean stack, by up to 3.0 Å: in charge +4, +3 and +2, N257. The energies and levels of such a charge include that rearrangement. ", "HSE06": 0.69, "HISS": 0.94, "TASK": -0.03, "r²SCAN": -0.05}, {"member": "1.0 Å into the Al₀.₂₅Ga₀.₇₅N from interface 2, the N face, (000-1), of GaN against Al₀.₂₅Ga₀.₇₅N (at Ga309, which was bonded to four N)", "note": "In HSE06's charge +4, +3 and +2 a neighbouring N has moved into the vacant site and left its own, which makes another defect. So a level between such a charge and another joins two different defects. A cell of twice the area moves HSE06's energy of charge +3 by +0.15 eV, so the values aren't converged to better than that.", "HSE06": 0.76, "HISS": 1.01, "TASK": 0.03, "r²SCAN": 0.02}, {"member": "1.6 Å into the GaN from interface 2, the N face, (000-1), of GaN against Al₀.₂₅Ga₀.₇₅N (at Ga21, which was bonded to four N)", "note": "In HSE06's charge +4, +3 and +2 a neighbouring N has moved into the vacant site and left its own, which makes another defect. So a level between such a charge and another joins two different defects. In charge +2 the atoms ended in different forms in HSE06 and r²SCAN, so part of their difference is one of structure. ", "HSE06": 0.87, "HISS": 1.11, "TASK": 0.13, "r²SCAN": 0.13}, {"member": "4.2 Å into the GaN from interface 2, the N face, (000-1), of GaN against Al₀.₂₅Ga₀.₇₅N (at Ga57, which was bonded to four N)", "note": "In HSE06's charge +4, +3 and +2 a neighbouring N has moved into the vacant site and left its own, which makes another defect. So a level between such a charge and another joins two different defects. In HSE06 these atoms have left their sites in the clean stack, by up to 2.8 Å: in charge +3, N46. The energies and levels of such a charge include that rearrangement. In charge +4 the atoms ended in different forms in HSE06 and r²SCAN, so part of their difference is one of structure. ", "HSE06": 0.85, "HISS": 1.05, "TASK": 0.12, "r²SCAN": 0.12}, {"member": "6.2 Å into the GaN from interface 1, the Ga face, (0001), of GaN under Al₀.₂₅Ga₀.₇₅N (at Ga85, which was bonded to four N)", "note": "In HSE06's charge +4, +3 and +2 a neighbouring N has moved into the vacant site and left its own, which makes another defect. So a level between such a charge and another joins two different defects. In charge +3 the atoms ended in different forms in HSE06 and r²SCAN, so part of their difference is one of structure. ", "HSE06": 0.86, "HISS": 1.01, "TASK": 0.05, "r²SCAN": 0.12}], "agreement": {"margin": 0.05, "HISS against HSE06": {"on_each_member's_sign": {"agree": 6, "disagree": 0}, "on_each_pair's_order": {"agree": 7, "disagree": 0, "too_close_to_tell": 8}, "mean_difference": 0.223, "mean_absolute_difference_as_percent_of_the_mean_size": 28.3, "mean_absolute_difference_in_changes_between_members_as_percent_of_their_mean_size": 45.8}, "TASK against HSE06": {"on_each_member's_sign": {"agree": 2, "disagree": 0, "too_close_to_tell": 4}, "on_each_pair's_order": {"agree": 9, "disagree": 0, "too_close_to_tell": 6}, "mean_difference": -0.743, "mean_absolute_difference_as_percent_of_the_mean_size": 94.1, "mean_absolute_difference_in_changes_between_members_as_percent_of_their_mean_size": 33.3}, "r²SCAN against HSE06": {"on_each_member's_sign": {"agree": 3, "disagree": 0, "too_close_to_tell": 3}, "on_each_pair's_order": {"agree": 10, "disagree": 0, "too_close_to_tell": 5}, "mean_difference": -0.74, "mean_absolute_difference_as_percent_of_the_mean_size": 93.7, "mean_absolute_difference_in_changes_between_members_as_percent_of_their_mean_size": 6.9}}}, {"quantity": "the level +2/+1, in eV over the valence edge of GaN", "methods_and_checks": ["Plane-wave PAW DFT, with waves that fade out about a cutoff of 510 eV and end at 561, the one k-point (¼, ¼, ¼) and 0.01 eV of Gaussian smearing. The meta-GGA r²SCAN and the screened hybrid HSE06 each relaxed all the atoms, at a fixed lattice. Each cell is a periodic stack of 200 to 350 atoms or so, and a charge's images are corrected for in a model of layered dielectrics. Each charge has the lowest form that a search found near that site with the charge kept at the defect. Where a level lies outside the stack's gap, one of its charges is only metastable, and may lie several eV over a form that gives its carrier to the bands. A layer's band edges are calculated apart, in the same functional on a k-mesh, and lined up by the potential at its inner atoms. They are the bulk material's, and lack a thin layer's confinement, though a monolayer's are those of the lone sheet. A crystal's have r²SCAN's shift from spin–orbit coupling, which nothing else has, and a glass's lie in the tails of its bands. Against 10 measured levels of dangling bonds at Si and SiC under SiO₂, HSE06 was 0.58 eV off on average (28% of the gap). That failed our check, as it did no better between like cases than predicting no change. On Si its +1/0 levels were on average 0.31 eV too low (28%), and its 0/−1 levels 0.13 eV too high (12%). On SiC those of a C adatom over a second-layer C, which may not be the measured centre, were 2.01 eV too high (62%). Against 46 measured levels of main-group defects in bulk crystals, placed in the middle of such stacks' channels, HSE06 gave a value for 43, and was 0.13 eV off on average (7% of the gap). That missed our marks, but beat predicting no change between like cases. Against 24 measured levels of transition metals placed likewise, HSE06 was 0.18 eV off on average (13% of the gap). That passed our check. Against 7 measured valence offsets of heterojunctions, HSE06 was 0.12 eV off on average (23% of their size). That missed our marks, but beat predicting no change between like cases. HSE06's isotropic hyperfine couplings were a median of 22% from 9 measured ones. That missed our marks, but beat predicting no change between like cases."], "members": [{"member": "6.1 Å into the Al₀.₂₅Ga₀.₇₅N from interface 2, the N face, (000-1), of GaN against Al₀.₂₅Ga₀.₇₅N (at Ga245, which was bonded to four N)", "note": "In HSE06 these two charges are never the lowest together. In HSE06's charge +4, +3 and +2 a neighbouring N has moved into the vacant site and left its own, which makes another defect. So a level between such a charge and another joins two different defects. In HSE06 these atoms have left their sites in the clean stack, by up to 3.4 Å: in charge +4, +3 and +2, N225. The energies and levels of such a charge include that rearrangement. A cell of twice the area moves HSE06's energy of charge +4 by +0.16 eV and +3 by +0.16 eV, so the values aren't converged to better than that.", "HSE06": 0.56, "HISS": 0.26, "TASK": -0.41, "r²SCAN": -0.41}, {"member": "3.5 Å into the Al₀.₂₅Ga₀.₇₅N from interface 2, the N face, (000-1), of GaN against Al₀.₂₅Ga₀.₇₅N (at Ga281, which was bonded to four N)", "note": "In HSE06 these two charges are never the lowest together. In HSE06's charge +4, +3 and +2 a neighbouring N has moved into the vacant site and left its own, which makes another defect. So a level between such a charge and another joins two different defects. In HSE06 these atoms have left their sites in the clean stack, by up to 3.0 Å: in charge +4, +3 and +2, N257. The energies and levels of such a charge include that rearrangement. ", "HSE06": 0.51, "HISS": 0.21, "TASK": -0.46, "r²SCAN": -0.45}, {"member": "1.0 Å into the Al₀.₂₅Ga₀.₇₅N from interface 2, the N face, (000-1), of GaN against Al₀.₂₅Ga₀.₇₅N (at Ga309, which was bonded to four N)", "note": "In HSE06 these two charges are never the lowest together. In HSE06's charge +4, +3 and +2 a neighbouring N has moved into the vacant site and left its own, which makes another defect. So a level between such a charge and another joins two different defects. A cell of twice the area moves HSE06's energy of charge +3 by +0.15 eV, so the values aren't converged to better than that.", "HSE06": 0.61, "HISS": 0.3, "TASK": -0.39, "r²SCAN": -0.36}, {"member": "1.6 Å into the GaN from interface 2, the N face, (000-1), of GaN against Al₀.₂₅Ga₀.₇₅N (at Ga21, which was bonded to four N)", "note": "In HSE06 these two charges are never the lowest together. In HSE06's charge +4, +3 and +2 a neighbouring N has moved into the vacant site and left its own, which makes another defect. So a level between such a charge and another joins two different defects. In charge +2 the atoms ended in different forms in HSE06 and r²SCAN, so part of their difference is one of structure. ", "HSE06": 0.89, "HISS": 0.25, "TASK": -0.38, "r²SCAN": -0.07}, {"member": "4.2 Å into the GaN from interface 2, the N face, (000-1), of GaN against Al₀.₂₅Ga₀.₇₅N (at Ga57, which was bonded to four N)", "note": "In HSE06 these two charges are never the lowest together. In HSE06's charge +4, +3 and +2 a neighbouring N has moved into the vacant site and left its own, which makes another defect. So a level between such a charge and another joins two different defects. In HSE06 these atoms have left their sites in the clean stack, by up to 2.8 Å: in charge +3, N46. The energies and levels of such a charge include that rearrangement. In charge +4 the atoms ended in different forms in HSE06 and r²SCAN, so part of their difference is one of structure. ", "HSE06": 0.94, "HISS": 0.3, "TASK": -0.35, "r²SCAN": -0.05}, {"member": "6.2 Å into the GaN from interface 1, the Ga face, (0001), of GaN under Al₀.₂₅Ga₀.₇₅N (at Ga85, which was bonded to four N)", "note": "In HSE06 these two charges are never the lowest together. In HSE06's charge +4, +3 and +2 a neighbouring N has moved into the vacant site and left its own, which makes another defect. So a level between such a charge and another joins two different defects. In charge +3 the atoms ended in different forms in HSE06 and r²SCAN, so part of their difference is one of structure. ", "HSE06": 0.97, "HISS": 0.33, "TASK": -0.33, "r²SCAN": -0.03}], "agreement": {"margin": 0.05, "HISS against HSE06": {"on_each_member's_sign": {"agree": 6, "disagree": 0}, "on_each_pair's_order": {"agree": 5, "disagree": 0, "too_close_to_tell": 10}, "mean_difference": -0.472, "mean_absolute_difference_as_percent_of_the_mean_size": 63.2, "mean_absolute_difference_in_changes_between_members_as_percent_of_their_mean_size": 82.0}, "TASK against HSE06": {"on_each_member's_sign": {"agree": 0, "disagree": 6}, "on_each_pair's_order": {"agree": 7, "disagree": 0, "too_close_to_tell": 8}, "mean_difference": -1.13, "mean_absolute_difference_as_percent_of_the_mean_size": 151.8, "mean_absolute_difference_in_changes_between_members_as_percent_of_their_mean_size": 77.4}, "r²SCAN against HSE06": {"on_each_member's_sign": {"agree": 0, "disagree": 4, "too_close_to_tell": 2}, "on_each_pair's_order": {"agree": 10, "disagree": 0, "too_close_to_tell": 5}, "mean_difference": -0.975, "mean_absolute_difference_as_percent_of_the_mean_size": 130.6, "mean_absolute_difference_in_changes_between_members_as_percent_of_their_mean_size": 7.8}}}, {"quantity": "the level +1/0, in eV over the valence edge of GaN", "methods_and_checks": ["Plane-wave PAW DFT, with waves that fade out about a cutoff of 510 eV and end at 561, the one k-point (¼, ¼, ¼) and 0.01 eV of Gaussian smearing. The meta-GGA r²SCAN and the screened hybrid HSE06 each relaxed all the atoms, at a fixed lattice. Each cell is a periodic stack of 200 to 350 atoms or so, and a charge's images are corrected for in a model of layered dielectrics. Each charge has the lowest form that a search found near that site with the charge kept at the defect. Where a level lies outside the stack's gap, one of its charges is only metastable, and may lie several eV over a form that gives its carrier to the bands. A layer's band edges are calculated apart, in the same functional on a k-mesh, and lined up by the potential at its inner atoms. They are the bulk material's, and lack a thin layer's confinement, though a monolayer's are those of the lone sheet. A crystal's have r²SCAN's shift from spin–orbit coupling, which nothing else has, and a glass's lie in the tails of its bands. Against 10 measured levels of dangling bonds at Si and SiC under SiO₂, HSE06 was 0.58 eV off on average (28% of the gap). That failed our check, as it did no better between like cases than predicting no change. On Si its +1/0 levels were on average 0.31 eV too low (28%), and its 0/−1 levels 0.13 eV too high (12%). On SiC those of a C adatom over a second-layer C, which may not be the measured centre, were 2.01 eV too high (62%). Against 46 measured levels of main-group defects in bulk crystals, placed in the middle of such stacks' channels, HSE06 gave a value for 43, and was 0.13 eV off on average (7% of the gap). That missed our marks, but beat predicting no change between like cases. Against 24 measured levels of transition metals placed likewise, HSE06 was 0.18 eV off on average (13% of the gap). That passed our check. Against 7 measured valence offsets of heterojunctions, HSE06 was 0.12 eV off on average (23% of their size). That missed our marks, but beat predicting no change between like cases. HSE06's isotropic hyperfine couplings were a median of 22% from 9 measured ones. That missed our marks, but beat predicting no change between like cases."], "members": [{"member": "6.1 Å into the Al₀.₂₅Ga₀.₇₅N from interface 2, the N face, (000-1), of GaN against Al₀.₂₅Ga₀.₇₅N (at Ga245, which was bonded to four N)", "note": "In HSE06 these two charges are never the lowest together. In HSE06's charge +4, +3 and +2 a neighbouring N has moved into the vacant site and left its own, which makes another defect. So a level between such a charge and another joins two different defects. In HSE06 these atoms have left their sites in the clean stack, by up to 3.4 Å: in charge +4, +3 and +2, N225. The energies and levels of such a charge include that rearrangement. A cell of twice the area moves HSE06's energy of charge +4 by +0.16 eV and +3 by +0.16 eV, so the values aren't converged to better than that.", "HSE06": 0.6, "HISS": 1.33, "TASK": -0.08, "r²SCAN": -0.07}, {"member": "3.5 Å into the Al₀.₂₅Ga₀.₇₅N from interface 2, the N face, (000-1), of GaN against Al₀.₂₅Ga₀.₇₅N (at Ga281, which was bonded to four N)", "note": "In HSE06 these two charges are never the lowest together. In HSE06's charge +4, +3 and +2 a neighbouring N has moved into the vacant site and left its own, which makes another defect. So a level between such a charge and another joins two different defects. In HSE06 these atoms have left their sites in the clean stack, by up to 3.0 Å: in charge +4, +3 and +2, N257. The energies and levels of such a charge include that rearrangement. ", "HSE06": 0.62, "HISS": 1.35, "TASK": -0.05, "r²SCAN": -0.05}, {"member": "1.0 Å into the Al₀.₂₅Ga₀.₇₅N from interface 2, the N face, (000-1), of GaN against Al₀.₂₅Ga₀.₇₅N (at Ga309, which was bonded to four N)", "note": "In HSE06 these two charges are never the lowest together. In HSE06's charge +4, +3 and +2 a neighbouring N has moved into the vacant site and left its own, which makes another defect. So a level between such a charge and another joins two different defects. A cell of twice the area moves HSE06's energy of charge +3 by +0.15 eV, so the values aren't converged to better than that.", "HSE06": 0.67, "HISS": 1.39, "TASK": -0.01, "r²SCAN": -0.01}, {"member": "1.6 Å into the GaN from interface 2, the N face, (000-1), of GaN against Al₀.₂₅Ga₀.₇₅N (at Ga21, which was bonded to four N)", "note": "In HSE06 these two charges are never the lowest together. In HSE06's charge +4, +3 and +2 a neighbouring N has moved into the vacant site and left its own, which makes another defect. So a level between such a charge and another joins two different defects. In charge +2 the atoms ended in different forms in HSE06 and r²SCAN, so part of their difference is one of structure. ", "HSE06": 0.71, "HISS": 1.44, "TASK": 0.04, "r²SCAN": 0.04}, {"member": "4.2 Å into the GaN from interface 2, the N face, (000-1), of GaN against Al₀.₂₅Ga₀.₇₅N (at Ga57, which was bonded to four N)", "note": "In HSE06 these two charges are never the lowest together. In HSE06's charge +4, +3 and +2 a neighbouring N has moved into the vacant site and left its own, which makes another defect. So a level between such a charge and another joins two different defects. In HSE06 these atoms have left their sites in the clean stack, by up to 2.8 Å: in charge +3, N46. The energies and levels of such a charge include that rearrangement. In charge +4 the atoms ended in different forms in HSE06 and r²SCAN, so part of their difference is one of structure. ", "HSE06": 0.72, "HISS": 1.31, "TASK": 0.07, "r²SCAN": 0.06}, {"member": "6.2 Å into the GaN from interface 1, the Ga face, (0001), of GaN under Al₀.₂₅Ga₀.₇₅N (at Ga85, which was bonded to four N)", "note": "In HSE06 these two charges are never the lowest together. In HSE06's charge +4, +3 and +2 a neighbouring N has moved into the vacant site and left its own, which makes another defect. So a level between such a charge and another joins two different defects. In charge +3 the atoms ended in different forms in HSE06 and r²SCAN, so part of their difference is one of structure. ", "HSE06": 0.72, "HISS": 1.35, "TASK": 0.06, "r²SCAN": 0.06}], "agreement": {"margin": 0.05, "HISS against HSE06": {"on_each_member's_sign": {"agree": 6, "disagree": 0}, "on_each_pair's_order": {"agree": 3, "disagree": 0, "too_close_to_tell": 12}, "mean_difference": 0.688, "mean_absolute_difference_as_percent_of_the_mean_size": 102.2, "mean_absolute_difference_in_changes_between_members_as_percent_of_their_mean_size": 107.4}, "TASK against HSE06": {"on_each_member's_sign": {"agree": 2, "disagree": 1, "too_close_to_tell": 3}, "on_each_pair's_order": {"agree": 7, "disagree": 0, "too_close_to_tell": 8}, "mean_difference": -0.668, "mean_absolute_difference_as_percent_of_the_mean_size": 99.3, "mean_absolute_difference_in_changes_between_members_as_percent_of_their_mean_size": 22.3}, "r²SCAN against HSE06": {"on_each_member's_sign": {"agree": 2, "disagree": 1, "too_close_to_tell": 3}, "on_each_pair's_order": {"agree": 7, "disagree": 0, "too_close_to_tell": 8}, "mean_difference": -0.668, "mean_absolute_difference_as_percent_of_the_mean_size": 99.3, "mean_absolute_difference_in_changes_between_members_as_percent_of_their_mean_size": 13.8}}}, {"quantity": "the level 0/−1, in eV over the valence edge of GaN", "methods_and_checks": ["Plane-wave PAW DFT, with waves that fade out about a cutoff of 510 eV and end at 561, the one k-point (¼, ¼, ¼) and 0.01 eV of Gaussian smearing. The meta-GGA r²SCAN and the screened hybrid HSE06 each relaxed all the atoms, at a fixed lattice. Each cell is a periodic stack of 200 to 350 atoms or so, and a charge's images are corrected for in a model of layered dielectrics. Each charge has the lowest form that a search found near that site with the charge kept at the defect. Where a level lies outside the stack's gap, one of its charges is only metastable, and may lie several eV over a form that gives its carrier to the bands. A layer's band edges are calculated apart, in the same functional on a k-mesh, and lined up by the potential at its inner atoms. They are the bulk material's, and lack a thin layer's confinement, though a monolayer's are those of the lone sheet. A crystal's have r²SCAN's shift from spin–orbit coupling, which nothing else has, and a glass's lie in the tails of its bands. Against 10 measured levels of dangling bonds at Si and SiC under SiO₂, HSE06 was 0.58 eV off on average (28% of the gap). That failed our check, as it did no better between like cases than predicting no change. On Si its +1/0 levels were on average 0.31 eV too low (28%), and its 0/−1 levels 0.13 eV too high (12%). On SiC those of a C adatom over a second-layer C, which may not be the measured centre, were 2.01 eV too high (62%). Against 46 measured levels of main-group defects in bulk crystals, placed in the middle of such stacks' channels, HSE06 gave a value for 43, and was 0.13 eV off on average (7% of the gap). That missed our marks, but beat predicting no change between like cases. Against 24 measured levels of transition metals placed likewise, HSE06 was 0.18 eV off on average (13% of the gap). That passed our check. Against 7 measured valence offsets of heterojunctions, HSE06 was 0.12 eV off on average (23% of their size). That missed our marks, but beat predicting no change between like cases. HSE06's isotropic hyperfine couplings were a median of 22% from 9 measured ones. That missed our marks, but beat predicting no change between like cases."], "members": [{"member": "6.1 Å into the Al₀.₂₅Ga₀.₇₅N from interface 2, the N face, (000-1), of GaN against Al₀.₂₅Ga₀.₇₅N (at Ga245, which was bonded to four N)", "note": "In HSE06's charge +4, +3 and +2 a neighbouring N has moved into the vacant site and left its own, which makes another defect. So a level between such a charge and another joins two different defects. In HSE06 these atoms have left their sites in the clean stack, by up to 3.4 Å: in charge +4, +3 and +2, N225. The energies and levels of such a charge include that rearrangement. A cell of twice the area moves HSE06's energy of charge +4 by +0.16 eV and +3 by +0.16 eV, so the values aren't converged to better than that.", "HSE06": 1.32, "HISS": 1.58, "TASK": 0.79, "r²SCAN": 0.86}, {"member": "3.5 Å into the Al₀.₂₅Ga₀.₇₅N from interface 2, the N face, (000-1), of GaN against Al₀.₂₅Ga₀.₇₅N (at Ga281, which was bonded to four N)", "note": "In HSE06's charge +4, +3 and +2 a neighbouring N has moved into the vacant site and left its own, which makes another defect. So a level between such a charge and another joins two different defects. In HSE06 these atoms have left their sites in the clean stack, by up to 3.0 Å: in charge +4, +3 and +2, N257. The energies and levels of such a charge include that rearrangement. ", "HSE06": 1.35, "HISS": 1.61, "TASK": 0.81, "r²SCAN": 0.88}, {"member": "1.0 Å into the Al₀.₂₅Ga₀.₇₅N from interface 2, the N face, (000-1), of GaN against Al₀.₂₅Ga₀.₇₅N (at Ga309, which was bonded to four N)", "note": "In HSE06's charge +4, +3 and +2 a neighbouring N has moved into the vacant site and left its own, which makes another defect. So a level between such a charge and another joins two different defects. A cell of twice the area moves HSE06's energy of charge +3 by +0.15 eV, so the values aren't converged to better than that.", "HSE06": 1.36, "HISS": 1.59, "TASK": 0.85, "r²SCAN": 0.91}, {"member": "1.6 Å into the GaN from interface 2, the N face, (000-1), of GaN against Al₀.₂₅Ga₀.₇₅N (at Ga21, which was bonded to four N)", "note": "In HSE06's charge +4, +3 and +2 a neighbouring N has moved into the vacant site and left its own, which makes another defect. So a level between such a charge and another joins two different defects. In charge +2 the atoms ended in different forms in HSE06 and r²SCAN, so part of their difference is one of structure. ", "HSE06": 1.33, "HISS": 1.56, "TASK": 0.84, "r²SCAN": 0.9}, {"member": "4.2 Å into the GaN from interface 2, the N face, (000-1), of GaN against Al₀.₂₅Ga₀.₇₅N (at Ga57, which was bonded to four N)", "note": "In HSE06's charge +4, +3 and +2 a neighbouring N has moved into the vacant site and left its own, which makes another defect. So a level between such a charge and another joins two different defects. In HSE06 these atoms have left their sites in the clean stack, by up to 2.8 Å: in charge +3, N46. The energies and levels of such a charge include that rearrangement. In charge +4 the atoms ended in different forms in HSE06 and r²SCAN, so part of their difference is one of structure. ", "HSE06": 1.39, "HISS": 1.77, "TASK": 0.88, "r²SCAN": 0.95}, {"member": "6.2 Å into the GaN from interface 1, the Ga face, (0001), of GaN under Al₀.₂₅Ga₀.₇₅N (at Ga85, which was bonded to four N)", "note": "In HSE06's charge +4, +3 and +2 a neighbouring N has moved into the vacant site and left its own, which makes another defect. So a level between such a charge and another joins two different defects. In charge +3 the atoms ended in different forms in HSE06 and r²SCAN, so part of their difference is one of structure. ", "HSE06": 1.39, "HISS": 1.74, "TASK": 0.89, "r²SCAN": 0.95}], "agreement": {"margin": 0.05, "HISS against HSE06": {"on_each_member's_sign": {"agree": 6, "disagree": 0}, "on_each_pair's_order": {"agree": 4, "disagree": 0, "too_close_to_tell": 11}, "mean_difference": 0.285, "mean_absolute_difference_as_percent_of_the_mean_size": 21.0, "mean_absolute_difference_in_changes_between_members_as_percent_of_their_mean_size": null}, "TASK against HSE06": {"on_each_member's_sign": {"agree": 6, "disagree": 0}, "on_each_pair's_order": {"agree": 2, "disagree": 0, "too_close_to_tell": 13}, "mean_difference": -0.513, "mean_absolute_difference_as_percent_of_the_mean_size": 37.8, "mean_absolute_difference_in_changes_between_members_as_percent_of_their_mean_size": null}, "r²SCAN against HSE06": {"on_each_member's_sign": {"agree": 6, "disagree": 0}, "on_each_pair's_order": {"agree": 2, "disagree": 0, "too_close_to_tell": 13}, "mean_difference": -0.448, "mean_absolute_difference_as_percent_of_the_mean_size": 33.0, "mean_absolute_difference_in_changes_between_members_as_percent_of_their_mean_size": null}}}, {"quantity": "the level −1/−2, in eV over the valence edge of GaN", "methods_and_checks": ["Plane-wave PAW DFT, with waves that fade out about a cutoff of 510 eV and end at 561, the one k-point (¼, ¼, ¼) and 0.01 eV of Gaussian smearing. The meta-GGA r²SCAN and the screened hybrid HSE06 each relaxed all the atoms, at a fixed lattice. Each cell is a periodic stack of 200 to 350 atoms or so, and a charge's images are corrected for in a model of layered dielectrics. Each charge has the lowest form that a search found near that site with the charge kept at the defect. Where a level lies outside the stack's gap, one of its charges is only metastable, and may lie several eV over a form that gives its carrier to the bands. A layer's band edges are calculated apart, in the same functional on a k-mesh, and lined up by the potential at its inner atoms. They are the bulk material's, and lack a thin layer's confinement, though a monolayer's are those of the lone sheet. A crystal's have r²SCAN's shift from spin–orbit coupling, which nothing else has, and a glass's lie in the tails of its bands. Against 10 measured levels of dangling bonds at Si and SiC under SiO₂, HSE06 was 0.58 eV off on average (28% of the gap). That failed our check, as it did no better between like cases than predicting no change. On Si its +1/0 levels were on average 0.31 eV too low (28%), and its 0/−1 levels 0.13 eV too high (12%). On SiC those of a C adatom over a second-layer C, which may not be the measured centre, were 2.01 eV too high (62%). Against 46 measured levels of main-group defects in bulk crystals, placed in the middle of such stacks' channels, HSE06 gave a value for 43, and was 0.13 eV off on average (7% of the gap). That missed our marks, but beat predicting no change between like cases. Against 24 measured levels of transition metals placed likewise, HSE06 was 0.18 eV off on average (13% of the gap). That passed our check. Against 7 measured valence offsets of heterojunctions, HSE06 was 0.12 eV off on average (23% of their size). That missed our marks, but beat predicting no change between like cases. HSE06's isotropic hyperfine couplings were a median of 22% from 9 measured ones. That missed our marks, but beat predicting no change between like cases."], "members": [{"member": "6.1 Å into the Al₀.₂₅Ga₀.₇₅N from interface 2, the N face, (000-1), of GaN against Al₀.₂₅Ga₀.₇₅N (at Ga245, which was bonded to four N)", "note": "In HSE06's charge +4, +3 and +2 a neighbouring N has moved into the vacant site and left its own, which makes another defect. So a level between such a charge and another joins two different defects. In HSE06 these atoms have left their sites in the clean stack, by up to 3.4 Å: in charge +4, +3 and +2, N225. The energies and levels of such a charge include that rearrangement. A cell of twice the area moves HSE06's energy of charge +4 by +0.16 eV and +3 by +0.16 eV, so the values aren't converged to better than that.", "HSE06": 1.67, "HISS": 2.09, "TASK": 1.16, "r²SCAN": 1.22}, {"member": "3.5 Å into the Al₀.₂₅Ga₀.₇₅N from interface 2, the N face, (000-1), of GaN against Al₀.₂₅Ga₀.₇₅N (at Ga281, which was bonded to four N)", "note": "In HSE06's charge +4, +3 and +2 a neighbouring N has moved into the vacant site and left its own, which makes another defect. So a level between such a charge and another joins two different defects. In HSE06 these atoms have left their sites in the clean stack, by up to 3.0 Å: in charge +4, +3 and +2, N257. The energies and levels of such a charge include that rearrangement. ", "HSE06": 1.7, "HISS": 2.12, "TASK": 1.19, "r²SCAN": 1.25}, {"member": "1.0 Å into the Al₀.₂₅Ga₀.₇₅N from interface 2, the N face, (000-1), of GaN against Al₀.₂₅Ga₀.₇₅N (at Ga309, which was bonded to four N)", "note": "In HSE06's charge +4, +3 and +2 a neighbouring N has moved into the vacant site and left its own, which makes another defect. So a level between such a charge and another joins two different defects. A cell of twice the area moves HSE06's energy of charge +3 by +0.15 eV, so the values aren't converged to better than that.", "HSE06": 1.75, "HISS": 2.19, "TASK": 1.23, "r²SCAN": 1.28}, {"member": "1.6 Å into the GaN from interface 2, the N face, (000-1), of GaN against Al₀.₂₅Ga₀.₇₅N (at Ga21, which was bonded to four N)", "note": "In HSE06's charge +4, +3 and +2 a neighbouring N has moved into the vacant site and left its own, which makes another defect. So a level between such a charge and another joins two different defects. In charge +2 the atoms ended in different forms in HSE06 and r²SCAN, so part of their difference is one of structure. ", "HSE06": 1.81, "HISS": 2.26, "TASK": 1.3, "r²SCAN": 1.33}, {"member": "4.2 Å into the GaN from interface 2, the N face, (000-1), of GaN against Al₀.₂₅Ga₀.₇₅N (at Ga57, which was bonded to four N)", "note": "In HSE06's charge +4, +3 and +2 a neighbouring N has moved into the vacant site and left its own, which makes another defect. So a level between such a charge and another joins two different defects. In HSE06 these atoms have left their sites in the clean stack, by up to 2.8 Å: in charge +3, N46. The energies and levels of such a charge include that rearrangement. In charge +4 the atoms ended in different forms in HSE06 and r²SCAN, so part of their difference is one of structure. ", "HSE06": 1.82, "HISS": 2.27, "TASK": 1.31, "r²SCAN": 1.34}, {"member": "6.2 Å into the GaN from interface 1, the Ga face, (0001), of GaN under Al₀.₂₅Ga₀.₇₅N (at Ga85, which was bonded to four N)", "note": "In HSE06's charge +4, +3 and +2 a neighbouring N has moved into the vacant site and left its own, which makes another defect. So a level between such a charge and another joins two different defects. In charge +3 the atoms ended in different forms in HSE06 and r²SCAN, so part of their difference is one of structure. ", "HSE06": 1.82, "HISS": 2.27, "TASK": 1.31, "r²SCAN": 1.34}], "agreement": {"margin": 0.05, "HISS against HSE06": {"on_each_member's_sign": {"agree": 6, "disagree": 0}, "on_each_pair's_order": {"agree": 10, "disagree": 0, "too_close_to_tell": 5}, "mean_difference": 0.438, "mean_absolute_difference_as_percent_of_the_mean_size": 24.9, "mean_absolute_difference_in_changes_between_members_as_percent_of_their_mean_size": 21.4}, "TASK against HSE06": {"on_each_member's_sign": {"agree": 6, "disagree": 0}, "on_each_pair's_order": {"agree": 10, "disagree": 0, "too_close_to_tell": 5}, "mean_difference": -0.512, "mean_absolute_difference_as_percent_of_the_mean_size": 29.0, "mean_absolute_difference_in_changes_between_members_as_percent_of_their_mean_size": 4.3}, "r²SCAN against HSE06": {"on_each_member's_sign": {"agree": 6, "disagree": 0}, "on_each_pair's_order": {"agree": 9, "disagree": 0, "too_close_to_tell": 6}, "mean_difference": -0.468, "mean_absolute_difference_as_percent_of_the_mean_size": 26.6, "mean_absolute_difference_in_changes_between_members_as_percent_of_their_mean_size": 21.4}}}, {"quantity": "the level −2/−3, in eV over the valence edge of GaN", "methods_and_checks": ["Plane-wave PAW DFT, with waves that fade out about a cutoff of 510 eV and end at 561, the one k-point (¼, ¼, ¼) and 0.01 eV of Gaussian smearing. The meta-GGA r²SCAN and the screened hybrid HSE06 each relaxed all the atoms, at a fixed lattice. Each cell is a periodic stack of 200 to 350 atoms or so, and a charge's images are corrected for in a model of layered dielectrics. Each charge has the lowest form that a search found near that site with the charge kept at the defect. Where a level lies outside the stack's gap, one of its charges is only metastable, and may lie several eV over a form that gives its carrier to the bands. A layer's band edges are calculated apart, in the same functional on a k-mesh, and lined up by the potential at its inner atoms. They are the bulk material's, and lack a thin layer's confinement, though a monolayer's are those of the lone sheet. A crystal's have r²SCAN's shift from spin–orbit coupling, which nothing else has, and a glass's lie in the tails of its bands. Against 10 measured levels of dangling bonds at Si and SiC under SiO₂, HSE06 was 0.58 eV off on average (28% of the gap). That failed our check, as it did no better between like cases than predicting no change. On Si its +1/0 levels were on average 0.31 eV too low (28%), and its 0/−1 levels 0.13 eV too high (12%). On SiC those of a C adatom over a second-layer C, which may not be the measured centre, were 2.01 eV too high (62%). Against 46 measured levels of main-group defects in bulk crystals, placed in the middle of such stacks' channels, HSE06 gave a value for 43, and was 0.13 eV off on average (7% of the gap). That missed our marks, but beat predicting no change between like cases. Against 24 measured levels of transition metals placed likewise, HSE06 was 0.18 eV off on average (13% of the gap). That passed our check. Against 7 measured valence offsets of heterojunctions, HSE06 was 0.12 eV off on average (23% of their size). That missed our marks, but beat predicting no change between like cases. HSE06's isotropic hyperfine couplings were a median of 22% from 9 measured ones. That missed our marks, but beat predicting no change between like cases."], "members": [{"member": "6.1 Å into the Al₀.₂₅Ga₀.₇₅N from interface 2, the N face, (000-1), of GaN against Al₀.₂₅Ga₀.₇₅N (at Ga245, which was bonded to four N)", "note": "In HSE06's charge +4, +3 and +2 a neighbouring N has moved into the vacant site and left its own, which makes another defect. So a level between such a charge and another joins two different defects. In HSE06 these atoms have left their sites in the clean stack, by up to 3.4 Å: in charge +4, +3 and +2, N225. The energies and levels of such a charge include that rearrangement. A cell of twice the area moves HSE06's energy of charge +4 by +0.16 eV and +3 by +0.16 eV, so the values aren't converged to better than that.", "HSE06": 2.09, "HISS": 2.56, "TASK": 1.58, "r²SCAN": 1.61}, {"member": "3.5 Å into the Al₀.₂₅Ga₀.₇₅N from interface 2, the N face, (000-1), of GaN against Al₀.₂₅Ga₀.₇₅N (at Ga281, which was bonded to four N)", "note": "In HSE06's charge +4, +3 and +2 a neighbouring N has moved into the vacant site and left its own, which makes another defect. So a level between such a charge and another joins two different defects. In HSE06 these atoms have left their sites in the clean stack, by up to 3.0 Å: in charge +4, +3 and +2, N257. The energies and levels of such a charge include that rearrangement. ", "HSE06": 2.11, "HISS": 2.59, "TASK": 1.61, "r²SCAN": 1.63}, {"member": "1.0 Å into the Al₀.₂₅Ga₀.₇₅N from interface 2, the N face, (000-1), of GaN against Al₀.₂₅Ga₀.₇₅N (at Ga309, which was bonded to four N)", "note": "In HSE06's charge +4, +3 and +2 a neighbouring N has moved into the vacant site and left its own, which makes another defect. So a level between such a charge and another joins two different defects. A cell of twice the area moves HSE06's energy of charge +3 by +0.15 eV, so the values aren't converged to better than that.", "HSE06": 2.14, "HISS": 2.61, "TASK": 1.63, "r²SCAN": 1.66}, {"member": "1.6 Å into the GaN from interface 2, the N face, (000-1), of GaN against Al₀.₂₅Ga₀.₇₅N (at Ga21, which was bonded to four N)", "note": "In HSE06's charge +4, +3 and +2 a neighbouring N has moved into the vacant site and left its own, which makes another defect. So a level between such a charge and another joins two different defects. In charge +2 the atoms ended in different forms in HSE06 and r²SCAN, so part of their difference is one of structure. ", "HSE06": 2.23, "HISS": 2.69, "TASK": 1.74, "r²SCAN": 1.75}, {"member": "4.2 Å into the GaN from interface 2, the N face, (000-1), of GaN against Al₀.₂₅Ga₀.₇₅N (at Ga57, which was bonded to four N)", "note": "In HSE06's charge +4, +3 and +2 a neighbouring N has moved into the vacant site and left its own, which makes another defect. So a level between such a charge and another joins two different defects. In HSE06 these atoms have left their sites in the clean stack, by up to 2.8 Å: in charge +3, N46. The energies and levels of such a charge include that rearrangement. In charge +4 the atoms ended in different forms in HSE06 and r²SCAN, so part of their difference is one of structure. ", "HSE06": 2.23, "HISS": 2.7, "TASK": 1.74, "r²SCAN": 1.76}, {"member": "6.2 Å into the GaN from interface 1, the Ga face, (0001), of GaN under Al₀.₂₅Ga₀.₇₅N (at Ga85, which was bonded to four N)", "note": "In HSE06's charge +4, +3 and +2 a neighbouring N has moved into the vacant site and left its own, which makes another defect. So a level between such a charge and another joins two different defects. In charge +3 the atoms ended in different forms in HSE06 and r²SCAN, so part of their difference is one of structure. ", "HSE06": 2.23, "HISS": 2.7, "TASK": 1.74, "r²SCAN": 1.75}], "agreement": {"margin": 0.05, "HISS against HSE06": {"on_each_member's_sign": {"agree": 6, "disagree": 0}, "on_each_pair's_order": {"agree": 9, "disagree": 0, "too_close_to_tell": 6}, "mean_difference": 0.47, "mean_absolute_difference_as_percent_of_the_mean_size": 21.6, "mean_absolute_difference_in_changes_between_members_as_percent_of_their_mean_size": 8.7}, "TASK against HSE06": {"on_each_member's_sign": {"agree": 6, "disagree": 0}, "on_each_pair's_order": {"agree": 9, "disagree": 0, "too_close_to_tell": 6}, "mean_difference": -0.498, "mean_absolute_difference_as_percent_of_the_mean_size": 22.9, "mean_absolute_difference_in_changes_between_members_as_percent_of_their_mean_size": 14.8}, "r²SCAN against HSE06": {"on_each_member's_sign": {"agree": 6, "disagree": 0}, "on_each_pair's_order": {"agree": 9, "disagree": 0, "too_close_to_tell": 6}, "mean_difference": -0.478, "mean_absolute_difference_as_percent_of_the_mean_size": 22.0, "mean_absolute_difference_in_changes_between_members_as_percent_of_their_mean_size": 4.3}}}, {"quantity": "the formation energy of charge +4, in eV, with atoms exchanged with their elements and the Fermi level at the valence edge of GaN", "methods_and_checks": ["Plane-wave PAW DFT, with waves that fade out about a cutoff of 510 eV and end at 561, the one k-point (¼, ¼, ¼) and 0.01 eV of Gaussian smearing. The meta-GGA r²SCAN and the screened hybrid HSE06 each relaxed all the atoms, at a fixed lattice. Each cell is a periodic stack of 200 to 350 atoms or so, and a charge's images are corrected for in a model of layered dielectrics. Each charge has the lowest form that a search found near that site with the charge kept at the defect. Where a level lies outside the stack's gap, one of its charges is only metastable, and may lie several eV over a form that gives its carrier to the bands. A layer's band edges are calculated apart, in the same functional on a k-mesh, and lined up by the potential at its inner atoms. They are the bulk material's, and lack a thin layer's confinement, though a monolayer's are those of the lone sheet. A crystal's have r²SCAN's shift from spin–orbit coupling, which nothing else has, and a glass's lie in the tails of its bands. Against 10 measured levels of dangling bonds at Si and SiC under SiO₂, HSE06 was 0.58 eV off on average (28% of the gap). That failed our check, as it did no better between like cases than predicting no change. On Si its +1/0 levels were on average 0.31 eV too low (28%), and its 0/−1 levels 0.13 eV too high (12%). On SiC those of a C adatom over a second-layer C, which may not be the measured centre, were 2.01 eV too high (62%). Against 46 measured levels of main-group defects in bulk crystals, placed in the middle of such stacks' channels, HSE06 gave a value for 43, and was 0.13 eV off on average (7% of the gap). That missed our marks, but beat predicting no change between like cases. Against 24 measured levels of transition metals placed likewise, HSE06 was 0.18 eV off on average (13% of the gap). That passed our check. Against 7 measured valence offsets of heterojunctions, HSE06 was 0.12 eV off on average (23% of their size). That missed our marks, but beat predicting no change between like cases. HSE06's isotropic hyperfine couplings were a median of 22% from 9 measured ones. That missed our marks, but beat predicting no change between like cases."], "members": [{"member": "6.1 Å into the Al₀.₂₅Ga₀.₇₅N from interface 2, the N face, (000-1), of GaN against Al₀.₂₅Ga₀.₇₅N (at Ga245, which was bonded to four N)", "note": "In HSE06's charge +4, +3 and +2 a neighbouring N has moved into the vacant site and left its own, which makes another defect. So a level between such a charge and another joins two different defects. In HSE06 these atoms have left their sites in the clean stack, by up to 3.4 Å: in charge +4, +3 and +2, N225. The energies and levels of such a charge include that rearrangement. A cell of twice the area moves HSE06's energy of charge +4 by +0.16 eV and +3 by +0.16 eV, so the values aren't converged to better than that.", "HSE06": 5.75, "HISS": 4.84, "r²SCAN": 8.09}, {"member": "3.5 Å into the Al₀.₂₅Ga₀.₇₅N from interface 2, the N face, (000-1), of GaN against Al₀.₂₅Ga₀.₇₅N (at Ga281, which was bonded to four N)", "note": "In HSE06's charge +4, +3 and +2 a neighbouring N has moved into the vacant site and left its own, which makes another defect. So a level between such a charge and another joins two different defects. In HSE06 these atoms have left their sites in the clean stack, by up to 3.0 Å: in charge +4, +3 and +2, N257. The energies and levels of such a charge include that rearrangement. ", "HSE06": 5.77, "HISS": 4.86, "r²SCAN": 8.09}, {"member": "1.0 Å into the Al₀.₂₅Ga₀.₇₅N from interface 2, the N face, (000-1), of GaN against Al₀.₂₅Ga₀.₇₅N (at Ga309, which was bonded to four N)", "note": "In HSE06's charge +4, +3 and +2 a neighbouring N has moved into the vacant site and left its own, which makes another defect. So a level between such a charge and another joins two different defects. A cell of twice the area moves HSE06's energy of charge +3 by +0.15 eV, so the values aren't converged to better than that.", "HSE06": 5.56, "HISS": 4.67, "r²SCAN": 7.89}, {"member": "1.6 Å into the GaN from interface 2, the N face, (000-1), of GaN against Al₀.₂₅Ga₀.₇₅N (at Ga21, which was bonded to four N)", "note": "In HSE06's charge +4, +3 and +2 a neighbouring N has moved into the vacant site and left its own, which makes another defect. So a level between such a charge and another joins two different defects. In charge +2 the atoms ended in different forms in HSE06 and r²SCAN, so part of their difference is one of structure. ", "HSE06": 5.24, "HISS": 4.39, "r²SCAN": 7.53}, {"member": "4.2 Å into the GaN from interface 2, the N face, (000-1), of GaN against Al₀.₂₅Ga₀.₇₅N (at Ga57, which was bonded to four N)", "note": "In HSE06's charge +4, +3 and +2 a neighbouring N has moved into the vacant site and left its own, which makes another defect. So a level between such a charge and another joins two different defects. In HSE06 these atoms have left their sites in the clean stack, by up to 2.8 Å: in charge +3, N46. The energies and levels of such a charge include that rearrangement. In charge +4 the atoms ended in different forms in HSE06 and r²SCAN, so part of their difference is one of structure. ", "HSE06": 5.14, "HISS": 4.5, "r²SCAN": 7.5}, {"member": "6.2 Å into the GaN from interface 1, the Ga face, (0001), of GaN under Al₀.₂₅Ga₀.₇₅N (at Ga85, which was bonded to four N)", "note": "In HSE06's charge +4, +3 and +2 a neighbouring N has moved into the vacant site and left its own, which makes another defect. So a level between such a charge and another joins two different defects. In charge +3 the atoms ended in different forms in HSE06 and r²SCAN, so part of their difference is one of structure. ", "HSE06": 5.2, "HISS": 4.32, "r²SCAN": 7.49}], "agreement": {"margin": 0.05, "all methods": {"on_each_member's_sign": {"agree": 6, "disagree": 0}, "on_each_pair's_order": {"agree": 11, "disagree": 2, "too_close_to_tell": 2}}, "HISS against HSE06": {"on_each_member's_sign": {"agree": 6, "disagree": 0}, "on_each_pair's_order": {"agree": 11, "disagree": 2, "too_close_to_tell": 2}, "mean_difference": -0.847, "mean_absolute_difference_as_percent_of_the_mean_size": 15.6, "mean_absolute_difference_in_changes_between_members_as_percent_of_their_mean_size": 30.1}, "r²SCAN against HSE06": {"on_each_member's_sign": {"agree": 6, "disagree": 0}, "on_each_pair's_order": {"agree": 11, "disagree": 0, "too_close_to_tell": 4}, "mean_difference": 2.32, "mean_absolute_difference_as_percent_of_the_mean_size": 42.7, "mean_absolute_difference_in_changes_between_members_as_percent_of_their_mean_size": 10.0}}}, {"quantity": "the formation energy of charge +3, in eV, with atoms exchanged with their elements and the Fermi level at the valence edge of GaN", "methods_and_checks": ["Plane-wave PAW DFT, with waves that fade out about a cutoff of 510 eV and end at 561, the one k-point (¼, ¼, ¼) and 0.01 eV of Gaussian smearing. The meta-GGA r²SCAN and the screened hybrid HSE06 each relaxed all the atoms, at a fixed lattice. Each cell is a periodic stack of 200 to 350 atoms or so, and a charge's images are corrected for in a model of layered dielectrics. Each charge has the lowest form that a search found near that site with the charge kept at the defect. Where a level lies outside the stack's gap, one of its charges is only metastable, and may lie several eV over a form that gives its carrier to the bands. A layer's band edges are calculated apart, in the same functional on a k-mesh, and lined up by the potential at its inner atoms. They are the bulk material's, and lack a thin layer's confinement, though a monolayer's are those of the lone sheet. A crystal's have r²SCAN's shift from spin–orbit coupling, which nothing else has, and a glass's lie in the tails of its bands. Against 10 measured levels of dangling bonds at Si and SiC under SiO₂, HSE06 was 0.58 eV off on average (28% of the gap). That failed our check, as it did no better between like cases than predicting no change. On Si its +1/0 levels were on average 0.31 eV too low (28%), and its 0/−1 levels 0.13 eV too high (12%). On SiC those of a C adatom over a second-layer C, which may not be the measured centre, were 2.01 eV too high (62%). Against 46 measured levels of main-group defects in bulk crystals, placed in the middle of such stacks' channels, HSE06 gave a value for 43, and was 0.13 eV off on average (7% of the gap). That missed our marks, but beat predicting no change between like cases. Against 24 measured levels of transition metals placed likewise, HSE06 was 0.18 eV off on average (13% of the gap). That passed our check. Against 7 measured valence offsets of heterojunctions, HSE06 was 0.12 eV off on average (23% of their size). That missed our marks, but beat predicting no change between like cases. HSE06's isotropic hyperfine couplings were a median of 22% from 9 measured ones. That missed our marks, but beat predicting no change between like cases."], "members": [{"member": "6.1 Å into the Al₀.₂₅Ga₀.₇₅N from interface 2, the N face, (000-1), of GaN against Al₀.₂₅Ga₀.₇₅N (at Ga245, which was bonded to four N)", "note": "In HSE06's charge +4, +3 and +2 a neighbouring N has moved into the vacant site and left its own, which makes another defect. So a level between such a charge and another joins two different defects. In HSE06 these atoms have left their sites in the clean stack, by up to 3.4 Å: in charge +4, +3 and +2, N225. The energies and levels of such a charge include that rearrangement. A cell of twice the area moves HSE06's energy of charge +4 by +0.16 eV and +3 by +0.16 eV, so the values aren't converged to better than that.", "HSE06": 5.72, "HISS": 5.24, "r²SCAN": 7.56}, {"member": "3.5 Å into the Al₀.₂₅Ga₀.₇₅N from interface 2, the N face, (000-1), of GaN against Al₀.₂₅Ga₀.₇₅N (at Ga281, which was bonded to four N)", "note": "In HSE06's charge +4, +3 and +2 a neighbouring N has moved into the vacant site and left its own, which makes another defect. So a level between such a charge and another joins two different defects. In HSE06 these atoms have left their sites in the clean stack, by up to 3.0 Å: in charge +4, +3 and +2, N257. The energies and levels of such a charge include that rearrangement. ", "HSE06": 5.77, "HISS": 5.3, "r²SCAN": 7.59}, {"member": "1.0 Å into the Al₀.₂₅Ga₀.₇₅N from interface 2, the N face, (000-1), of GaN against Al₀.₂₅Ga₀.₇₅N (at Ga309, which was bonded to four N)", "note": "In HSE06's charge +4, +3 and +2 a neighbouring N has moved into the vacant site and left its own, which makes another defect. So a level between such a charge and another joins two different defects. A cell of twice the area moves HSE06's energy of charge +3 by +0.15 eV, so the values aren't converged to better than that.", "HSE06": 5.59, "HISS": 5.12, "r²SCAN": 7.41}, {"member": "1.6 Å into the GaN from interface 2, the N face, (000-1), of GaN against Al₀.₂₅Ga₀.₇₅N (at Ga21, which was bonded to four N)", "note": "In HSE06's charge +4, +3 and +2 a neighbouring N has moved into the vacant site and left its own, which makes another defect. So a level between such a charge and another joins two different defects. In charge +2 the atoms ended in different forms in HSE06 and r²SCAN, so part of their difference is one of structure. ", "HSE06": 5.28, "HISS": 4.86, "r²SCAN": 7.08}, {"member": "4.2 Å into the GaN from interface 2, the N face, (000-1), of GaN against Al₀.₂₅Ga₀.₇₅N (at Ga57, which was bonded to four N)", "note": "In HSE06's charge +4, +3 and +2 a neighbouring N has moved into the vacant site and left its own, which makes another defect. So a level between such a charge and another joins two different defects. In HSE06 these atoms have left their sites in the clean stack, by up to 2.8 Å: in charge +3, N46. The energies and levels of such a charge include that rearrangement. In charge +4 the atoms ended in different forms in HSE06 and r²SCAN, so part of their difference is one of structure. ", "HSE06": 5.3, "HISS": 4.86, "r²SCAN": 7.1}, {"member": "6.2 Å into the GaN from interface 1, the Ga face, (0001), of GaN under Al₀.₂₅Ga₀.₇₅N (at Ga85, which was bonded to four N)", "note": "In HSE06's charge +4, +3 and +2 a neighbouring N has moved into the vacant site and left its own, which makes another defect. So a level between such a charge and another joins two different defects. In charge +3 the atoms ended in different forms in HSE06 and r²SCAN, so part of their difference is one of structure. ", "HSE06": 5.29, "HISS": 5.01, "r²SCAN": 7.09}], "agreement": {"margin": 0.05, "all methods": {"on_each_member's_sign": {"agree": 6, "disagree": 0}, "on_each_pair's_order": {"agree": 11, "disagree": 0, "too_close_to_tell": 4}}, "HISS against HSE06": {"on_each_member's_sign": {"agree": 6, "disagree": 0}, "on_each_pair's_order": {"agree": 11, "disagree": 0, "too_close_to_tell": 4}, "mean_difference": -0.427, "mean_absolute_difference_as_percent_of_the_mean_size": 7.8, "mean_absolute_difference_in_changes_between_members_as_percent_of_their_mean_size": 29.3}, "r²SCAN against HSE06": {"on_each_member's_sign": {"agree": 6, "disagree": 0}, "on_each_pair's_order": {"agree": 11, "disagree": 0, "too_close_to_tell": 4}, "mean_difference": 1.81, "mean_absolute_difference_as_percent_of_the_mean_size": 33.0, "mean_absolute_difference_in_changes_between_members_as_percent_of_their_mean_size": 6.9}}}, {"quantity": "the formation energy of charge +2, in eV, with atoms exchanged with their elements and the Fermi level at the valence edge of GaN", "methods_and_checks": ["Plane-wave PAW DFT, with waves that fade out about a cutoff of 510 eV and end at 561, the one k-point (¼, ¼, ¼) and 0.01 eV of Gaussian smearing. The meta-GGA r²SCAN and the screened hybrid HSE06 each relaxed all the atoms, at a fixed lattice. Each cell is a periodic stack of 200 to 350 atoms or so, and a charge's images are corrected for in a model of layered dielectrics. Each charge has the lowest form that a search found near that site with the charge kept at the defect. Where a level lies outside the stack's gap, one of its charges is only metastable, and may lie several eV over a form that gives its carrier to the bands. A layer's band edges are calculated apart, in the same functional on a k-mesh, and lined up by the potential at its inner atoms. They are the bulk material's, and lack a thin layer's confinement, though a monolayer's are those of the lone sheet. A crystal's have r²SCAN's shift from spin–orbit coupling, which nothing else has, and a glass's lie in the tails of its bands. Against 10 measured levels of dangling bonds at Si and SiC under SiO₂, HSE06 was 0.58 eV off on average (28% of the gap). That failed our check, as it did no better between like cases than predicting no change. On Si its +1/0 levels were on average 0.31 eV too low (28%), and its 0/−1 levels 0.13 eV too high (12%). On SiC those of a C adatom over a second-layer C, which may not be the measured centre, were 2.01 eV too high (62%). Against 46 measured levels of main-group defects in bulk crystals, placed in the middle of such stacks' channels, HSE06 gave a value for 43, and was 0.13 eV off on average (7% of the gap). That missed our marks, but beat predicting no change between like cases. Against 24 measured levels of transition metals placed likewise, HSE06 was 0.18 eV off on average (13% of the gap). That passed our check. Against 7 measured valence offsets of heterojunctions, HSE06 was 0.12 eV off on average (23% of their size). That missed our marks, but beat predicting no change between like cases. HSE06's isotropic hyperfine couplings were a median of 22% from 9 measured ones. That missed our marks, but beat predicting no change between like cases."], "members": [{"member": "6.1 Å into the Al₀.₂₅Ga₀.₇₅N from interface 2, the N face, (000-1), of GaN against Al₀.₂₅Ga₀.₇₅N (at Ga245, which was bonded to four N)", "note": "In HSE06's charge +4, +3 and +2 a neighbouring N has moved into the vacant site and left its own, which makes another defect. So a level between such a charge and another joins two different defects. In HSE06 these atoms have left their sites in the clean stack, by up to 3.4 Å: in charge +4, +3 and +2, N225. The energies and levels of such a charge include that rearrangement. A cell of twice the area moves HSE06's energy of charge +4 by +0.16 eV and +3 by +0.16 eV, so the values aren't converged to better than that.", "HSE06": 6.69, "HISS": 6.53, "r²SCAN": 7.92}, {"member": "3.5 Å into the Al₀.₂₅Ga₀.₇₅N from interface 2, the N face, (000-1), of GaN against Al₀.₂₅Ga₀.₇₅N (at Ga281, which was bonded to four N)", "note": "In HSE06's charge +4, +3 and +2 a neighbouring N has moved into the vacant site and left its own, which makes another defect. So a level between such a charge and another joins two different defects. In HSE06 these atoms have left their sites in the clean stack, by up to 3.0 Å: in charge +4, +3 and +2, N257. The energies and levels of such a charge include that rearrangement. ", "HSE06": 6.72, "HISS": 6.57, "r²SCAN": 7.94}, {"member": "1.0 Å into the Al₀.₂₅Ga₀.₇₅N from interface 2, the N face, (000-1), of GaN against Al₀.₂₅Ga₀.₇₅N (at Ga309, which was bonded to four N)", "note": "In HSE06's charge +4, +3 and +2 a neighbouring N has moved into the vacant site and left its own, which makes another defect. So a level between such a charge and another joins two different defects. A cell of twice the area moves HSE06's energy of charge +3 by +0.15 eV, so the values aren't converged to better than that.", "HSE06": 6.6, "HISS": 6.45, "r²SCAN": 7.82}, {"member": "1.6 Å into the GaN from interface 2, the N face, (000-1), of GaN against Al₀.₂₅Ga₀.₇₅N (at Ga21, which was bonded to four N)", "note": "In HSE06's charge +4, +3 and +2 a neighbouring N has moved into the vacant site and left its own, which makes another defect. So a level between such a charge and another joins two different defects. In charge +2 the atoms ended in different forms in HSE06 and r²SCAN, so part of their difference is one of structure. ", "HSE06": 6.29, "HISS": 6.49, "r²SCAN": 7.51}, {"member": "4.2 Å into the GaN from interface 2, the N face, (000-1), of GaN against Al₀.₂₅Ga₀.₇₅N (at Ga57, which was bonded to four N)", "note": "In HSE06's charge +4, +3 and +2 a neighbouring N has moved into the vacant site and left its own, which makes another defect. So a level between such a charge and another joins two different defects. In HSE06 these atoms have left their sites in the clean stack, by up to 2.8 Å: in charge +3, N46. The energies and levels of such a charge include that rearrangement. In charge +4 the atoms ended in different forms in HSE06 and r²SCAN, so part of their difference is one of structure. ", "HSE06": 6.2, "HISS": 6.4, "r²SCAN": 7.44}, {"member": "6.2 Å into the GaN from interface 1, the Ga face, (0001), of GaN under Al₀.₂₅Ga₀.₇₅N (at Ga85, which was bonded to four N)", "note": "In HSE06's charge +4, +3 and +2 a neighbouring N has moved into the vacant site and left its own, which makes another defect. So a level between such a charge and another joins two different defects. In charge +3 the atoms ended in different forms in HSE06 and r²SCAN, so part of their difference is one of structure. ", "HSE06": 6.18, "HISS": 6.37, "r²SCAN": 7.42}], "agreement": {"margin": 0.05, "all methods": {"on_each_member's_sign": {"agree": 6, "disagree": 0}, "on_each_pair's_order": {"agree": 10, "disagree": 0, "too_close_to_tell": 5}}, "HISS against HSE06": {"on_each_member's_sign": {"agree": 6, "disagree": 0}, "on_each_pair's_order": {"agree": 10, "disagree": 0, "too_close_to_tell": 5}, "mean_difference": 0.0217, "mean_absolute_difference_as_percent_of_the_mean_size": 2.7, "mean_absolute_difference_in_changes_between_members_as_percent_of_their_mean_size": 71.2}, "r²SCAN against HSE06": {"on_each_member's_sign": {"agree": 6, "disagree": 0}, "on_each_pair's_order": {"agree": 13, "disagree": 0, "too_close_to_tell": 2}, "mean_difference": 1.23, "mean_absolute_difference_as_percent_of_the_mean_size": 19.1, "mean_absolute_difference_in_changes_between_members_as_percent_of_their_mean_size": 3.8}}}, {"quantity": "the formation energy of charge +1, in eV, with atoms exchanged with their elements and the Fermi level at the valence edge of GaN", "methods_and_checks": ["Plane-wave PAW DFT, with waves that fade out about a cutoff of 510 eV and end at 561, the one k-point (¼, ¼, ¼) and 0.01 eV of Gaussian smearing. The meta-GGA r²SCAN and the screened hybrid HSE06 each relaxed all the atoms, at a fixed lattice. Each cell is a periodic stack of 200 to 350 atoms or so, and a charge's images are corrected for in a model of layered dielectrics. Each charge has the lowest form that a search found near that site with the charge kept at the defect. Where a level lies outside the stack's gap, one of its charges is only metastable, and may lie several eV over a form that gives its carrier to the bands. A layer's band edges are calculated apart, in the same functional on a k-mesh, and lined up by the potential at its inner atoms. They are the bulk material's, and lack a thin layer's confinement, though a monolayer's are those of the lone sheet. A crystal's have r²SCAN's shift from spin–orbit coupling, which nothing else has, and a glass's lie in the tails of its bands. Against 10 measured levels of dangling bonds at Si and SiC under SiO₂, HSE06 was 0.58 eV off on average (28% of the gap). That failed our check, as it did no better between like cases than predicting no change. On Si its +1/0 levels were on average 0.31 eV too low (28%), and its 0/−1 levels 0.13 eV too high (12%). On SiC those of a C adatom over a second-layer C, which may not be the measured centre, were 2.01 eV too high (62%). Against 46 measured levels of main-group defects in bulk crystals, placed in the middle of such stacks' channels, HSE06 gave a value for 43, and was 0.13 eV off on average (7% of the gap). That missed our marks, but beat predicting no change between like cases. Against 24 measured levels of transition metals placed likewise, HSE06 was 0.18 eV off on average (13% of the gap). That passed our check. Against 7 measured valence offsets of heterojunctions, HSE06 was 0.12 eV off on average (23% of their size). That missed our marks, but beat predicting no change between like cases. HSE06's isotropic hyperfine couplings were a median of 22% from 9 measured ones. That missed our marks, but beat predicting no change between like cases."], "members": [{"member": "6.1 Å into the Al₀.₂₅Ga₀.₇₅N from interface 2, the N face, (000-1), of GaN against Al₀.₂₅Ga₀.₇₅N (at Ga245, which was bonded to four N)", "note": "In HSE06's charge +4, +3 and +2 a neighbouring N has moved into the vacant site and left its own, which makes another defect. So a level between such a charge and another joins two different defects. In HSE06 these atoms have left their sites in the clean stack, by up to 3.4 Å: in charge +4, +3 and +2, N225. The energies and levels of such a charge include that rearrangement. A cell of twice the area moves HSE06's energy of charge +4 by +0.16 eV and +3 by +0.16 eV, so the values aren't converged to better than that.", "HSE06": 7.24, "HISS": 6.79, "r²SCAN": 7.51}, {"member": "3.5 Å into the Al₀.₂₅Ga₀.₇₅N from interface 2, the N face, (000-1), of GaN against Al₀.₂₅Ga₀.₇₅N (at Ga281, which was bonded to four N)", "note": "In HSE06's charge +4, +3 and +2 a neighbouring N has moved into the vacant site and left its own, which makes another defect. So a level between such a charge and another joins two different defects. In HSE06 these atoms have left their sites in the clean stack, by up to 3.0 Å: in charge +4, +3 and +2, N257. The energies and levels of such a charge include that rearrangement. ", "HSE06": 7.23, "HISS": 6.78, "r²SCAN": 7.49}, {"member": "1.0 Å into the Al₀.₂₅Ga₀.₇₅N from interface 2, the N face, (000-1), of GaN against Al₀.₂₅Ga₀.₇₅N (at Ga309, which was bonded to four N)", "note": "In HSE06's charge +4, +3 and +2 a neighbouring N has moved into the vacant site and left its own, which makes another defect. So a level between such a charge and another joins two different defects. A cell of twice the area moves HSE06's energy of charge +3 by +0.15 eV, so the values aren't converged to better than that.", "HSE06": 7.2, "HISS": 6.75, "r²SCAN": 7.47}, {"member": "1.6 Å into the GaN from interface 2, the N face, (000-1), of GaN against Al₀.₂₅Ga₀.₇₅N (at Ga21, which was bonded to four N)", "note": "In HSE06's charge +4, +3 and +2 a neighbouring N has moved into the vacant site and left its own, which makes another defect. So a level between such a charge and another joins two different defects. In charge +2 the atoms ended in different forms in HSE06 and r²SCAN, so part of their difference is one of structure. ", "HSE06": 7.18, "HISS": 6.73, "r²SCAN": 7.44}, {"member": "4.2 Å into the GaN from interface 2, the N face, (000-1), of GaN against Al₀.₂₅Ga₀.₇₅N (at Ga57, which was bonded to four N)", "note": "In HSE06's charge +4, +3 and +2 a neighbouring N has moved into the vacant site and left its own, which makes another defect. So a level between such a charge and another joins two different defects. In HSE06 these atoms have left their sites in the clean stack, by up to 2.8 Å: in charge +3, N46. The energies and levels of such a charge include that rearrangement. In charge +4 the atoms ended in different forms in HSE06 and r²SCAN, so part of their difference is one of structure. ", "HSE06": 7.14, "HISS": 6.7, "r²SCAN": 7.39}, {"member": "6.2 Å into the GaN from interface 1, the Ga face, (0001), of GaN under Al₀.₂₅Ga₀.₇₅N (at Ga85, which was bonded to four N)", "note": "In HSE06's charge +4, +3 and +2 a neighbouring N has moved into the vacant site and left its own, which makes another defect. So a level between such a charge and another joins two different defects. In charge +3 the atoms ended in different forms in HSE06 and r²SCAN, so part of their difference is one of structure. ", "HSE06": 7.14, "HISS": 6.7, "r²SCAN": 7.39}], "agreement": {"margin": 0.05, "all methods": {"on_each_member's_sign": {"agree": 6, "disagree": 0}, "on_each_pair's_order": {"agree": 5, "disagree": 0, "too_close_to_tell": 10}}, "HISS against HSE06": {"on_each_member's_sign": {"agree": 6, "disagree": 0}, "on_each_pair's_order": {"agree": 5, "disagree": 0, "too_close_to_tell": 10}, "mean_difference": -0.447, "mean_absolute_difference_as_percent_of_the_mean_size": 6.2, "mean_absolute_difference_in_changes_between_members_as_percent_of_their_mean_size": 10.1}, "r²SCAN against HSE06": {"on_each_member's_sign": {"agree": 6, "disagree": 0}, "on_each_pair's_order": {"agree": 7, "disagree": 0, "too_close_to_tell": 8}, "mean_difference": 0.26, "mean_absolute_difference_as_percent_of_the_mean_size": 3.6, "mean_absolute_difference_in_changes_between_members_as_percent_of_their_mean_size": 20.3}}}, {"quantity": "the formation energy of charge 0, in eV, with atoms exchanged with their elements", "methods_and_checks": ["Plane-wave PAW DFT, with waves that fade out about a cutoff of 510 eV and end at 561, the one k-point (¼, ¼, ¼) and 0.01 eV of Gaussian smearing. The meta-GGA r²SCAN and the screened hybrid HSE06 each relaxed all the atoms, at a fixed lattice. Each cell is a periodic stack of 200 to 350 atoms or so, and a charge's images are corrected for in a model of layered dielectrics. Each charge has the lowest form that a search found near that site with the charge kept at the defect. Where a level lies outside the stack's gap, one of its charges is only metastable, and may lie several eV over a form that gives its carrier to the bands. A layer's band edges are calculated apart, in the same functional on a k-mesh, and lined up by the potential at its inner atoms. They are the bulk material's, and lack a thin layer's confinement, though a monolayer's are those of the lone sheet. A crystal's have r²SCAN's shift from spin–orbit coupling, which nothing else has, and a glass's lie in the tails of its bands. Against 10 measured levels of dangling bonds at Si and SiC under SiO₂, HSE06 was 0.58 eV off on average (28% of the gap). That failed our check, as it did no better between like cases than predicting no change. On Si its +1/0 levels were on average 0.31 eV too low (28%), and its 0/−1 levels 0.13 eV too high (12%). On SiC those of a C adatom over a second-layer C, which may not be the measured centre, were 2.01 eV too high (62%). Against 46 measured levels of main-group defects in bulk crystals, placed in the middle of such stacks' channels, HSE06 gave a value for 43, and was 0.13 eV off on average (7% of the gap). That missed our marks, but beat predicting no change between like cases. Against 24 measured levels of transition metals placed likewise, HSE06 was 0.18 eV off on average (13% of the gap). That passed our check. Against 7 measured valence offsets of heterojunctions, HSE06 was 0.12 eV off on average (23% of their size). That missed our marks, but beat predicting no change between like cases. HSE06's isotropic hyperfine couplings were a median of 22% from 9 measured ones. That missed our marks, but beat predicting no change between like cases."], "members": [{"member": "6.1 Å into the Al₀.₂₅Ga₀.₇₅N from interface 2, the N face, (000-1), of GaN against Al₀.₂₅Ga₀.₇₅N (at Ga245, which was bonded to four N)", "note": "In HSE06's charge +4, +3 and +2 a neighbouring N has moved into the vacant site and left its own, which makes another defect. So a level between such a charge and another joins two different defects. In HSE06 these atoms have left their sites in the clean stack, by up to 3.4 Å: in charge +4, +3 and +2, N225. The energies and levels of such a charge include that rearrangement. A cell of twice the area moves HSE06's energy of charge +4 by +0.16 eV and +3 by +0.16 eV, so the values aren't converged to better than that.", "HSE06": 7.85, "HISS": 8.12, "r²SCAN": 7.44}, {"member": "3.5 Å into the Al₀.₂₅Ga₀.₇₅N from interface 2, the N face, (000-1), of GaN against Al₀.₂₅Ga₀.₇₅N (at Ga281, which was bonded to four N)", "note": "In HSE06's charge +4, +3 and +2 a neighbouring N has moved into the vacant site and left its own, which makes another defect. So a level between such a charge and another joins two different defects. In HSE06 these atoms have left their sites in the clean stack, by up to 3.0 Å: in charge +4, +3 and +2, N257. The energies and levels of such a charge include that rearrangement. ", "HSE06": 7.85, "HISS": 8.12, "r²SCAN": 7.45}, {"member": "1.0 Å into the Al₀.₂₅Ga₀.₇₅N from interface 2, the N face, (000-1), of GaN against Al₀.₂₅Ga₀.₇₅N (at Ga309, which was bonded to four N)", "note": "In HSE06's charge +4, +3 and +2 a neighbouring N has moved into the vacant site and left its own, which makes another defect. So a level between such a charge and another joins two different defects. A cell of twice the area moves HSE06's energy of charge +3 by +0.15 eV, so the values aren't converged to better than that.", "HSE06": 7.87, "HISS": 8.14, "r²SCAN": 7.46}, {"member": "1.6 Å into the GaN from interface 2, the N face, (000-1), of GaN against Al₀.₂₅Ga₀.₇₅N (at Ga21, which was bonded to four N)", "note": "In HSE06's charge +4, +3 and +2 a neighbouring N has moved into the vacant site and left its own, which makes another defect. So a level between such a charge and another joins two different defects. In charge +2 the atoms ended in different forms in HSE06 and r²SCAN, so part of their difference is one of structure. ", "HSE06": 7.89, "HISS": 8.17, "r²SCAN": 7.47}, {"member": "4.2 Å into the GaN from interface 2, the N face, (000-1), of GaN against Al₀.₂₅Ga₀.₇₅N (at Ga57, which was bonded to four N)", "note": "In HSE06's charge +4, +3 and +2 a neighbouring N has moved into the vacant site and left its own, which makes another defect. So a level between such a charge and another joins two different defects. In HSE06 these atoms have left their sites in the clean stack, by up to 2.8 Å: in charge +3, N46. The energies and levels of such a charge include that rearrangement. In charge +4 the atoms ended in different forms in HSE06 and r²SCAN, so part of their difference is one of structure. ", "HSE06": 7.86, "HISS": 8.02, "r²SCAN": 7.45}, {"member": "6.2 Å into the GaN from interface 1, the Ga face, (0001), of GaN under Al₀.₂₅Ga₀.₇₅N (at Ga85, which was bonded to four N)", "note": "In HSE06's charge +4, +3 and +2 a neighbouring N has moved into the vacant site and left its own, which makes another defect. So a level between such a charge and another joins two different defects. In charge +3 the atoms ended in different forms in HSE06 and r²SCAN, so part of their difference is one of structure. ", "HSE06": 7.86, "HISS": 8.05, "r²SCAN": 7.45}], "agreement": {"margin": 0.05, "all methods": {"on_each_member's_sign": {"agree": 6, "disagree": 0}, "on_each_pair's_order": {"agree": 0, "disagree": 0, "too_close_to_tell": 15}}, "HISS against HSE06": {"on_each_member's_sign": {"agree": 6, "disagree": 0}, "on_each_pair's_order": {"agree": 0, "disagree": 0, "too_close_to_tell": 15}, "mean_difference": 0.24, "mean_absolute_difference_as_percent_of_the_mean_size": 3.1, "mean_absolute_difference_in_changes_between_members_as_percent_of_their_mean_size": null}, "r²SCAN against HSE06": {"on_each_member's_sign": {"agree": 6, "disagree": 0}, "on_each_pair's_order": {"agree": 0, "disagree": 0, "too_close_to_tell": 15}, "mean_difference": -0.41, "mean_absolute_difference_as_percent_of_the_mean_size": 5.2, "mean_absolute_difference_in_changes_between_members_as_percent_of_their_mean_size": null}}}, {"quantity": "the formation energy of charge −1, in eV, with atoms exchanged with their elements and the Fermi level at the valence edge of GaN", "methods_and_checks": ["Plane-wave PAW DFT, with waves that fade out about a cutoff of 510 eV and end at 561, the one k-point (¼, ¼, ¼) and 0.01 eV of Gaussian smearing. The meta-GGA r²SCAN and the screened hybrid HSE06 each relaxed all the atoms, at a fixed lattice. Each cell is a periodic stack of 200 to 350 atoms or so, and a charge's images are corrected for in a model of layered dielectrics. Each charge has the lowest form that a search found near that site with the charge kept at the defect. Where a level lies outside the stack's gap, one of its charges is only metastable, and may lie several eV over a form that gives its carrier to the bands. A layer's band edges are calculated apart, in the same functional on a k-mesh, and lined up by the potential at its inner atoms. They are the bulk material's, and lack a thin layer's confinement, though a monolayer's are those of the lone sheet. A crystal's have r²SCAN's shift from spin–orbit coupling, which nothing else has, and a glass's lie in the tails of its bands. Against 10 measured levels of dangling bonds at Si and SiC under SiO₂, HSE06 was 0.58 eV off on average (28% of the gap). That failed our check, as it did no better between like cases than predicting no change. On Si its +1/0 levels were on average 0.31 eV too low (28%), and its 0/−1 levels 0.13 eV too high (12%). On SiC those of a C adatom over a second-layer C, which may not be the measured centre, were 2.01 eV too high (62%). Against 46 measured levels of main-group defects in bulk crystals, placed in the middle of such stacks' channels, HSE06 gave a value for 43, and was 0.13 eV off on average (7% of the gap). That missed our marks, but beat predicting no change between like cases. Against 24 measured levels of transition metals placed likewise, HSE06 was 0.18 eV off on average (13% of the gap). That passed our check. Against 7 measured valence offsets of heterojunctions, HSE06 was 0.12 eV off on average (23% of their size). That missed our marks, but beat predicting no change between like cases. HSE06's isotropic hyperfine couplings were a median of 22% from 9 measured ones. That missed our marks, but beat predicting no change between like cases."], "members": [{"member": "6.1 Å into the Al₀.₂₅Ga₀.₇₅N from interface 2, the N face, (000-1), of GaN against Al₀.₂₅Ga₀.₇₅N (at Ga245, which was bonded to four N)", "note": "In HSE06's charge +4, +3 and +2 a neighbouring N has moved into the vacant site and left its own, which makes another defect. So a level between such a charge and another joins two different defects. In HSE06 these atoms have left their sites in the clean stack, by up to 3.4 Å: in charge +4, +3 and +2, N225. The energies and levels of such a charge include that rearrangement. A cell of twice the area moves HSE06's energy of charge +4 by +0.16 eV and +3 by +0.16 eV, so the values aren't converged to better than that.", "HSE06": 9.16, "HISS": 9.7, "r²SCAN": 8.3}, {"member": "3.5 Å into the Al₀.₂₅Ga₀.₇₅N from interface 2, the N face, (000-1), of GaN against Al₀.₂₅Ga₀.₇₅N (at Ga281, which was bonded to four N)", "note": "In HSE06's charge +4, +3 and +2 a neighbouring N has moved into the vacant site and left its own, which makes another defect. So a level between such a charge and another joins two different defects. In HSE06 these atoms have left their sites in the clean stack, by up to 3.0 Å: in charge +4, +3 and +2, N257. The energies and levels of such a charge include that rearrangement. ", "HSE06": 9.2, "HISS": 9.73, "r²SCAN": 8.33}, {"member": "1.0 Å into the Al₀.₂₅Ga₀.₇₅N from interface 2, the N face, (000-1), of GaN against Al₀.₂₅Ga₀.₇₅N (at Ga309, which was bonded to four N)", "note": "In HSE06's charge +4, +3 and +2 a neighbouring N has moved into the vacant site and left its own, which makes another defect. So a level between such a charge and another joins two different defects. A cell of twice the area moves HSE06's energy of charge +3 by +0.15 eV, so the values aren't converged to better than that.", "HSE06": 9.22, "HISS": 9.73, "r²SCAN": 8.37}, {"member": "1.6 Å into the GaN from interface 2, the N face, (000-1), of GaN against Al₀.₂₅Ga₀.₇₅N (at Ga21, which was bonded to four N)", "note": "In HSE06's charge +4, +3 and +2 a neighbouring N has moved into the vacant site and left its own, which makes another defect. So a level between such a charge and another joins two different defects. In charge +2 the atoms ended in different forms in HSE06 and r²SCAN, so part of their difference is one of structure. ", "HSE06": 9.22, "HISS": 9.74, "r²SCAN": 8.38}, {"member": "4.2 Å into the GaN from interface 2, the N face, (000-1), of GaN against Al₀.₂₅Ga₀.₇₅N (at Ga57, which was bonded to four N)", "note": "In HSE06's charge +4, +3 and +2 a neighbouring N has moved into the vacant site and left its own, which makes another defect. So a level between such a charge and another joins two different defects. In HSE06 these atoms have left their sites in the clean stack, by up to 2.8 Å: in charge +3, N46. The energies and levels of such a charge include that rearrangement. In charge +4 the atoms ended in different forms in HSE06 and r²SCAN, so part of their difference is one of structure. ", "HSE06": 9.25, "HISS": 9.78, "r²SCAN": 8.39}, {"member": "6.2 Å into the GaN from interface 1, the Ga face, (0001), of GaN under Al₀.₂₅Ga₀.₇₅N (at Ga85, which was bonded to four N)", "note": "In HSE06's charge +4, +3 and +2 a neighbouring N has moved into the vacant site and left its own, which makes another defect. So a level between such a charge and another joins two different defects. In charge +3 the atoms ended in different forms in HSE06 and r²SCAN, so part of their difference is one of structure. ", "HSE06": 9.25, "HISS": 9.79, "r²SCAN": 8.4}], "agreement": {"margin": 0.05, "all methods": {"on_each_member's_sign": {"agree": 6, "disagree": 0}, "on_each_pair's_order": {"agree": 2, "disagree": 0, "too_close_to_tell": 13}}, "HISS against HSE06": {"on_each_member's_sign": {"agree": 6, "disagree": 0}, "on_each_pair's_order": {"agree": 2, "disagree": 0, "too_close_to_tell": 13}, "mean_difference": 0.528, "mean_absolute_difference_as_percent_of_the_mean_size": 5.7, "mean_absolute_difference_in_changes_between_members_as_percent_of_their_mean_size": null}, "r²SCAN against HSE06": {"on_each_member's_sign": {"agree": 6, "disagree": 0}, "on_each_pair's_order": {"agree": 4, "disagree": 0, "too_close_to_tell": 11}, "mean_difference": -0.855, "mean_absolute_difference_as_percent_of_the_mean_size": 9.3, "mean_absolute_difference_in_changes_between_members_as_percent_of_their_mean_size": null}}}, {"quantity": "the formation energy of charge −2, in eV, with atoms exchanged with their elements and the Fermi level at the valence edge of GaN", "methods_and_checks": ["Plane-wave PAW DFT, with waves that fade out about a cutoff of 510 eV and end at 561, the one k-point (¼, ¼, ¼) and 0.01 eV of Gaussian smearing. The meta-GGA r²SCAN and the screened hybrid HSE06 each relaxed all the atoms, at a fixed lattice. Each cell is a periodic stack of 200 to 350 atoms or so, and a charge's images are corrected for in a model of layered dielectrics. Each charge has the lowest form that a search found near that site with the charge kept at the defect. Where a level lies outside the stack's gap, one of its charges is only metastable, and may lie several eV over a form that gives its carrier to the bands. A layer's band edges are calculated apart, in the same functional on a k-mesh, and lined up by the potential at its inner atoms. They are the bulk material's, and lack a thin layer's confinement, though a monolayer's are those of the lone sheet. A crystal's have r²SCAN's shift from spin–orbit coupling, which nothing else has, and a glass's lie in the tails of its bands. Against 10 measured levels of dangling bonds at Si and SiC under SiO₂, HSE06 was 0.58 eV off on average (28% of the gap). That failed our check, as it did no better between like cases than predicting no change. On Si its +1/0 levels were on average 0.31 eV too low (28%), and its 0/−1 levels 0.13 eV too high (12%). On SiC those of a C adatom over a second-layer C, which may not be the measured centre, were 2.01 eV too high (62%). Against 46 measured levels of main-group defects in bulk crystals, placed in the middle of such stacks' channels, HSE06 gave a value for 43, and was 0.13 eV off on average (7% of the gap). That missed our marks, but beat predicting no change between like cases. Against 24 measured levels of transition metals placed likewise, HSE06 was 0.18 eV off on average (13% of the gap). That passed our check. Against 7 measured valence offsets of heterojunctions, HSE06 was 0.12 eV off on average (23% of their size). That missed our marks, but beat predicting no change between like cases. HSE06's isotropic hyperfine couplings were a median of 22% from 9 measured ones. That missed our marks, but beat predicting no change between like cases."], "members": [{"member": "6.1 Å into the Al₀.₂₅Ga₀.₇₅N from interface 2, the N face, (000-1), of GaN against Al₀.₂₅Ga₀.₇₅N (at Ga245, which was bonded to four N)", "note": "In HSE06's charge +4, +3 and +2 a neighbouring N has moved into the vacant site and left its own, which makes another defect. So a level between such a charge and another joins two different defects. In HSE06 these atoms have left their sites in the clean stack, by up to 3.4 Å: in charge +4, +3 and +2, N225. The energies and levels of such a charge include that rearrangement. A cell of twice the area moves HSE06's energy of charge +4 by +0.16 eV and +3 by +0.16 eV, so the values aren't converged to better than that.", "HSE06": 10.83, "HISS": 11.79, "r²SCAN": 9.52}, {"member": "3.5 Å into the Al₀.₂₅Ga₀.₇₅N from interface 2, the N face, (000-1), of GaN against Al₀.₂₅Ga₀.₇₅N (at Ga281, which was bonded to four N)", "note": "In HSE06's charge +4, +3 and +2 a neighbouring N has moved into the vacant site and left its own, which makes another defect. So a level between such a charge and another joins two different defects. In HSE06 these atoms have left their sites in the clean stack, by up to 3.0 Å: in charge +4, +3 and +2, N257. The energies and levels of such a charge include that rearrangement. ", "HSE06": 10.9, "HISS": 11.85, "r²SCAN": 9.58}, {"member": "1.0 Å into the Al₀.₂₅Ga₀.₇₅N from interface 2, the N face, (000-1), of GaN against Al₀.₂₅Ga₀.₇₅N (at Ga309, which was bonded to four N)", "note": "In HSE06's charge +4, +3 and +2 a neighbouring N has moved into the vacant site and left its own, which makes another defect. So a level between such a charge and another joins two different defects. A cell of twice the area moves HSE06's energy of charge +3 by +0.15 eV, so the values aren't converged to better than that.", "HSE06": 10.97, "HISS": 11.93, "r²SCAN": 9.65}, {"member": "1.6 Å into the GaN from interface 2, the N face, (000-1), of GaN against Al₀.₂₅Ga₀.₇₅N (at Ga21, which was bonded to four N)", "note": "In HSE06's charge +4, +3 and +2 a neighbouring N has moved into the vacant site and left its own, which makes another defect. So a level between such a charge and another joins two different defects. In charge +2 the atoms ended in different forms in HSE06 and r²SCAN, so part of their difference is one of structure. ", "HSE06": 11.03, "HISS": 12.0, "r²SCAN": 9.71}, {"member": "4.2 Å into the GaN from interface 2, the N face, (000-1), of GaN against Al₀.₂₅Ga₀.₇₅N (at Ga57, which was bonded to four N)", "note": "In HSE06's charge +4, +3 and +2 a neighbouring N has moved into the vacant site and left its own, which makes another defect. So a level between such a charge and another joins two different defects. In HSE06 these atoms have left their sites in the clean stack, by up to 2.8 Å: in charge +3, N46. The energies and levels of such a charge include that rearrangement. In charge +4 the atoms ended in different forms in HSE06 and r²SCAN, so part of their difference is one of structure. ", "HSE06": 11.06, "HISS": 12.05, "r²SCAN": 9.74}, {"member": "6.2 Å into the GaN from interface 1, the Ga face, (0001), of GaN under Al₀.₂₅Ga₀.₇₅N (at Ga85, which was bonded to four N)", "note": "In HSE06's charge +4, +3 and +2 a neighbouring N has moved into the vacant site and left its own, which makes another defect. So a level between such a charge and another joins two different defects. In charge +3 the atoms ended in different forms in HSE06 and r²SCAN, so part of their difference is one of structure. ", "HSE06": 11.07, "HISS": 12.06, "r²SCAN": 9.74}], "agreement": {"margin": 0.05, "all methods": {"on_each_member's_sign": {"agree": 6, "disagree": 0}, "on_each_pair's_order": {"agree": 12, "disagree": 0, "too_close_to_tell": 3}}, "HISS against HSE06": {"on_each_member's_sign": {"agree": 6, "disagree": 0}, "on_each_pair's_order": {"agree": 12, "disagree": 0, "too_close_to_tell": 3}, "mean_difference": 0.97, "mean_absolute_difference_as_percent_of_the_mean_size": 8.8, "mean_absolute_difference_in_changes_between_members_as_percent_of_their_mean_size": 17.2}, "r²SCAN against HSE06": {"on_each_member's_sign": {"agree": 6, "disagree": 0}, "on_each_pair's_order": {"agree": 12, "disagree": 0, "too_close_to_tell": 3}, "mean_difference": -1.32, "mean_absolute_difference_as_percent_of_the_mean_size": 12.0, "mean_absolute_difference_in_changes_between_members_as_percent_of_their_mean_size": 5.7}}}, {"quantity": "the formation energy of charge −3, in eV, with atoms exchanged with their elements and the Fermi level at the valence edge of GaN", "methods_and_checks": ["Plane-wave PAW DFT, with waves that fade out about a cutoff of 510 eV and end at 561, the one k-point (¼, ¼, ¼) and 0.01 eV of Gaussian smearing. The meta-GGA r²SCAN and the screened hybrid HSE06 each relaxed all the atoms, at a fixed lattice. Each cell is a periodic stack of 200 to 350 atoms or so, and a charge's images are corrected for in a model of layered dielectrics. Each charge has the lowest form that a search found near that site with the charge kept at the defect. Where a level lies outside the stack's gap, one of its charges is only metastable, and may lie several eV over a form that gives its carrier to the bands. A layer's band edges are calculated apart, in the same functional on a k-mesh, and lined up by the potential at its inner atoms. They are the bulk material's, and lack a thin layer's confinement, though a monolayer's are those of the lone sheet. A crystal's have r²SCAN's shift from spin–orbit coupling, which nothing else has, and a glass's lie in the tails of its bands. Against 10 measured levels of dangling bonds at Si and SiC under SiO₂, HSE06 was 0.58 eV off on average (28% of the gap). That failed our check, as it did no better between like cases than predicting no change. On Si its +1/0 levels were on average 0.31 eV too low (28%), and its 0/−1 levels 0.13 eV too high (12%). On SiC those of a C adatom over a second-layer C, which may not be the measured centre, were 2.01 eV too high (62%). Against 46 measured levels of main-group defects in bulk crystals, placed in the middle of such stacks' channels, HSE06 gave a value for 43, and was 0.13 eV off on average (7% of the gap). That missed our marks, but beat predicting no change between like cases. Against 24 measured levels of transition metals placed likewise, HSE06 was 0.18 eV off on average (13% of the gap). That passed our check. Against 7 measured valence offsets of heterojunctions, HSE06 was 0.12 eV off on average (23% of their size). That missed our marks, but beat predicting no change between like cases. HSE06's isotropic hyperfine couplings were a median of 22% from 9 measured ones. That missed our marks, but beat predicting no change between like cases."], "members": [{"member": "6.1 Å into the Al₀.₂₅Ga₀.₇₅N from interface 2, the N face, (000-1), of GaN against Al₀.₂₅Ga₀.₇₅N (at Ga245, which was bonded to four N)", "note": "In HSE06's charge +4, +3 and +2 a neighbouring N has moved into the vacant site and left its own, which makes another defect. So a level between such a charge and another joins two different defects. In HSE06 these atoms have left their sites in the clean stack, by up to 3.4 Å: in charge +4, +3 and +2, N225. The energies and levels of such a charge include that rearrangement. A cell of twice the area moves HSE06's energy of charge +4 by +0.16 eV and +3 by +0.16 eV, so the values aren't converged to better than that.", "HSE06": 12.92, "HISS": 14.35, "r²SCAN": 11.12}, {"member": "3.5 Å into the Al₀.₂₅Ga₀.₇₅N from interface 2, the N face, (000-1), of GaN against Al₀.₂₅Ga₀.₇₅N (at Ga281, which was bonded to four N)", "note": "In HSE06's charge +4, +3 and +2 a neighbouring N has moved into the vacant site and left its own, which makes another defect. So a level between such a charge and another joins two different defects. In HSE06 these atoms have left their sites in the clean stack, by up to 3.0 Å: in charge +4, +3 and +2, N257. The energies and levels of such a charge include that rearrangement. ", "HSE06": 13.01, "HISS": 14.44, "r²SCAN": 11.21}, {"member": "1.0 Å into the Al₀.₂₅Ga₀.₇₅N from interface 2, the N face, (000-1), of GaN against Al₀.₂₅Ga₀.₇₅N (at Ga309, which was bonded to four N)", "note": "In HSE06's charge +4, +3 and +2 a neighbouring N has moved into the vacant site and left its own, which makes another defect. So a level between such a charge and another joins two different defects. A cell of twice the area moves HSE06's energy of charge +3 by +0.15 eV, so the values aren't converged to better than that.", "HSE06": 13.11, "HISS": 14.54, "r²SCAN": 11.32}, {"member": "1.6 Å into the GaN from interface 2, the N face, (000-1), of GaN against Al₀.₂₅Ga₀.₇₅N (at Ga21, which was bonded to four N)", "note": "In HSE06's charge +4, +3 and +2 a neighbouring N has moved into the vacant site and left its own, which makes another defect. So a level between such a charge and another joins two different defects. In charge +2 the atoms ended in different forms in HSE06 and r²SCAN, so part of their difference is one of structure. ", "HSE06": 13.26, "HISS": 14.69, "r²SCAN": 11.46}, {"member": "4.2 Å into the GaN from interface 2, the N face, (000-1), of GaN against Al₀.₂₅Ga₀.₇₅N (at Ga57, which was bonded to four N)", "note": "In HSE06's charge +4, +3 and +2 a neighbouring N has moved into the vacant site and left its own, which makes another defect. So a level between such a charge and another joins two different defects. In HSE06 these atoms have left their sites in the clean stack, by up to 2.8 Å: in charge +3, N46. The energies and levels of such a charge include that rearrangement. In charge +4 the atoms ended in different forms in HSE06 and r²SCAN, so part of their difference is one of structure. ", "HSE06": 13.29, "HISS": 14.75, "r²SCAN": 11.49}, {"member": "6.2 Å into the GaN from interface 1, the Ga face, (0001), of GaN under Al₀.₂₅Ga₀.₇₅N (at Ga85, which was bonded to four N)", "note": "In HSE06's charge +4, +3 and +2 a neighbouring N has moved into the vacant site and left its own, which makes another defect. So a level between such a charge and another joins two different defects. In charge +3 the atoms ended in different forms in HSE06 and r²SCAN, so part of their difference is one of structure. ", "HSE06": 13.3, "HISS": 14.76, "r²SCAN": 11.49}], "agreement": {"margin": 0.05, "all methods": {"on_each_member's_sign": {"agree": 6, "disagree": 0}, "on_each_pair's_order": {"agree": 12, "disagree": 0, "too_close_to_tell": 3}}, "HISS against HSE06": {"on_each_member's_sign": {"agree": 6, "disagree": 0}, "on_each_pair's_order": {"agree": 12, "disagree": 0, "too_close_to_tell": 3}, "mean_difference": 1.44, "mean_absolute_difference_as_percent_of_the_mean_size": 11.0, "mean_absolute_difference_in_changes_between_members_as_percent_of_their_mean_size": 8.3}, "r²SCAN against HSE06": {"on_each_member's_sign": {"agree": 6, "disagree": 0}, "on_each_pair's_order": {"agree": 12, "disagree": 0, "too_close_to_tell": 3}, "mean_difference": -1.8, "mean_absolute_difference_as_percent_of_the_mean_size": 13.7, "mean_absolute_difference_in_changes_between_members_as_percent_of_their_mean_size": 3.5}}}]}